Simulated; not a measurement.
{"series": "On fluorides and fluorinated surfaces, a metal atom takes 3 NMe₂ in exchange for the surface's halide", "what_changes": "the surface", "about": "These values are gathered from the members' own records, and the series may have further members that aren't given here. A pair of members is compared in the methods that have both. The methods disagree on it if two put it in opposite orders, each by more than any stated margin, and it's otherwise too close to tell if one is within that margin. Signs are counted likewise. A percentage is null where the mean size is within the margin. Agreement between methods doesn't show that they're right.", "quantities": [{"quantity": "the energy to take up the last ligand from its acid, in eV", "methods_and_checks": ["A model of a step in thermal atomic layer etching. Materials and reagents are varied systematically, so this pair needn't be a known or workable etch. Each value is the energy of its equation's right side less the left, so a large positive one is a very unfavourable step. What isn't in square brackets is a gas. Each gas is the one written molecule, though some would condense or form dimers, as those of Al and Ga do strongly. Plane-wave PAW DFT, with no zero-point terms. Learned potentials proposed the structures, r²SCAN+rVV10 converged them, and any other method is a single point on those. RPBE has no dispersion term, so can put a state that dispersion binds, as it does a large adsorbed molecule, far too high. This sort missed our check against the temperatures at which chlorosilanes and TiCl₄ begin to etch fluoride powders, which tests only an order. Over 17 cases, the energy of an atom's whole removal from one flat face in r²SCAN+rVV10 put 28 of 38 like pairs (74%) in the measured order, where the mark was 75% and chance gives 50%. Those cases rest on seven slabs, and no other ligand or sort of surface was tested. With two or more ligands on the atom, one search alone can miss a far lower form. "], "members": [{"member": "GaF₃(01-12) at its fivefold site", "note": "[Ga with 2 NMe₂] + HNMe₂ → [Ga with 3 NMe₂] + HF. With 2 NMe₂, the Ga atom has moved 3.9 Å from its site, and is already partly removed. With 3 NMe₂, the Ga atom has moved 3.8 Å from its site, and is already partly removed. NMe₂ is dimethylamide. By a learned potential, the surface with 2 NMe₂ on its Ga atom and 2 F fewer is metastable by about 2.4 eV.", "r²SCAN+rVV10": 0.33, "HSE06-D3(BJ)": 0.3, "rev-vdW-DF2": 0.28, "RPBE": 1.11, "ωB97M-V": 0.23}, {"member": "GaF₃(01-12) at its sixfold site", "note": "[Ga with 2 NMe₂] + HNMe₂ → [Ga with 3 NMe₂] + HF. With 2 NMe₂, the Ga atom has moved 3.2 Å from its site, and is already partly removed. With 3 NMe₂, the Ga atom has moved 3.3 Å from its site, and is already partly removed. NMe₂ is dimethylamide. By a learned potential, the surface with 2 NMe₂ on its Ga atom and 2 F fewer is metastable by about 1.8 eV.", "r²SCAN+rVV10": 0.3, "HSE06-D3(BJ)": 0.29, "rev-vdW-DF2": 0.31, "RPBE": 1.29, "ωB97M-V": 0.23}, {"member": "GaF₃(01-12) with one added GaF₃ unit", "note": "[Ga with 2 NMe₂] + HNMe₂ → [Ga with 3 NMe₂] + HF. NMe₂ is dimethylamide. By a learned potential, the surface with 2 NMe₂ on its Ga atom and 2 F fewer is metastable by about 0.4 eV.", "r²SCAN+rVV10": 0.96, "HSE06-D3(BJ)": 0.84, "rev-vdW-DF2": 0.84, "RPBE": 1.21}, {"member": "GaN(0001), with three F for every four top Ga atoms", "note": "[Ga with 2 NMe₂] + HNMe₂ → [Ga with 3 NMe₂] + HF. With 2 NMe₂, 6 of the surface's own F have gone to new sites, and that state's energy includes this, on which the methods can differ much. With 3 NMe₂, the Ga atom has moved 4.2 Å from its site, and is already partly removed, with no bond left to the N of the crystal. NMe₂ is dimethylamide. By a learned potential, the surface with 3 NMe₂ on its Ga atom and 3 F fewer is metastable by about 2.8 eV. Its own record lists a doubt.", "r²SCAN+rVV10": 1.85, "HSE06-D3(BJ)": 1.56, "rev-vdW-DF2": 1.86, "RPBE": 2.46, "ωB97M-V": 1.63}, {"member": "HfF₄(-111)", "note": "[Hf with 2 NMe₂] + HNMe₂ → [Hf with 3 NMe₂] + HF. NMe₂ is dimethylamide. By a learned potential, the surface with 3 NMe₂ on its Hf atom and 3 F fewer is metastable by about 0.6 eV. This slab ends otherwise than ZrF₄'s of the same face, with two terminal F on the site for one, so their difference isn't the element's.", "r²SCAN+rVV10": 1.12, "HSE06-D3(BJ)": 1.13, "RPBE": 2.08}, {"member": "HfF₄(100)", "note": "[Hf with 2 NMe₂] + HNMe₂ → [Hf with 3 NMe₂] + HF. With 3 NMe₂, the Hf atom has moved 2.7 Å from its site, and is already partly removed. NMe₂ is dimethylamide. By a learned potential, the surface with 3 NMe₂ on its Hf atom and 3 F fewer is metastable by about 0.6 eV.", "r²SCAN+rVV10": 1.81, "HSE06-D3(BJ)": 1.59, "RPBE": 1.4, "ωB97M-V": 1.76}, {"member": "HfF₄(100) with one added HfF₄ unit", "note": "[Hf with 2 NMe₂] + HNMe₂ → [Hf with 3 NMe₂] + HF. It starts from a rebuilt surface, 0.09 eV below the prepared one in r²SCAN+rVV10, in which the Hf atom has 6 F as neighbours. HSE06-D3(BJ), rev-vdW-DF2 and above all RPBE put the prepared surface below the rebuilt one, which shifts their values wherever only one side is rebuilt. With 2 NMe₂, the Hf atom has moved 2.1 Å from its place in the rebuilt surface. With 3 NMe₂, the Hf atom has moved 2.3 Å from its place in the rebuilt surface, and is already partly removed. NMe₂ is dimethylamide.", "r²SCAN+rVV10": 1.06, "HSE06-D3(BJ)": 0.98, "rev-vdW-DF2": 1.03, "ωB97M-V": 1.01}, {"member": "InF₃(01-12)", "note": "[In with 2 NMe₂] + HNMe₂ → [In with 3 NMe₂] + HF. With 3 NMe₂, the In atom has moved 2.3 Å from its site, and is already partly removed. NMe₂ is dimethylamide. By a learned potential, the surface with 3 NMe₂ on its In atom and 3 F fewer is metastable by about 1.0 eV.", "r²SCAN+rVV10": 0.98, "HSE06-D3(BJ)": 0.91, "rev-vdW-DF2": 0.6, "RPBE": 0.92, "ωB97M-V": 0.87}, {"member": "LaF₃(0001)", "note": "[La with 2 NMe₂] + HNMe₂ → [La with 3 NMe₂] + HF. NMe₂ is dimethylamide. By a learned potential, the surface with 2 NMe₂ on its La atom and 2 F fewer is metastable by about 0.5 eV.", "r²SCAN+rVV10": 2.18, "HSE06-D3(BJ)": 2.06, "rev-vdW-DF2": 2.16, "RPBE": 2.91, "ωB97M-V": 2.16}, {"member": "ScF₃(100) at its fivefold site", "note": "[Sc with 2 NMe₂] + HNMe₂ → [Sc with 3 NMe₂] + HF. With 3 NMe₂, the Sc atom has moved 3.3 Å from its site, and is already partly removed. NMe₂ is dimethylamide. By a learned potential, the surface with 2 NMe₂ on its Sc atom and 2 F fewer is metastable by about 0.5 eV. Its own record lists a doubt.", "r²SCAN+rVV10": 1.61, "HSE06-D3(BJ)": 1.68, "rev-vdW-DF2": 1.48, "RPBE": 1.83, "ωB97M-V": 1.68}, {"member": "ScF₃(100) at its sixfold site", "note": "[Sc with 2 NMe₂] + HNMe₂ → [Sc with 3 NMe₂] + HF. With 3 NMe₂, the Sc atom has moved 3.1 Å from its site, and is already partly removed. NMe₂ is dimethylamide. By a learned potential, the surface with 3 NMe₂ on its Sc atom and 3 F fewer is metastable by about 0.8 eV. Its own record lists a doubt.", "r²SCAN+rVV10": 2.05, "HSE06-D3(BJ)": 2.04, "rev-vdW-DF2": 1.92, "RPBE": 2.44, "ωB97M-V": 2.22}, {"member": "SnF₄(001)", "note": "[Sn with 2 NMe₂] + HNMe₂ → [Sn with 3 NMe₂] + HF. With 3 NMe₂, the Sn atom has moved 2.1 Å from its site, and is already partly removed. NMe₂ is dimethylamide. By a learned potential, the surface with 3 NMe₂ on its Sn atom and 3 F fewer is metastable by about 1.9 eV.", "r²SCAN+rVV10": 0.99, "HSE06-D3(BJ)": 0.95, "rev-vdW-DF2": 0.43, "RPBE": 0.46}, {"member": "YF₃(010)", "note": "[Y with 2 NMe₂] + HNMe₂ → [Y with 3 NMe₂] + HF. NMe₂ is dimethylamide. By a learned potential, the surface with 3 NMe₂ on its Y atom and 3 F fewer is metastable by about 1.9 eV.", "r²SCAN+rVV10": 3.4, "HSE06-D3(BJ)": 3.31, "rev-vdW-DF2": 3.29, "RPBE": 3.83, "ωB97M-V": 3.45}, {"member": "amorphous AlF₃", "note": "[Al with 2 NMe₂] + HNMe₂ → [Al with 3 NMe₂] + HF. With 2 NMe₂, 1 of the surface's own F has gone to a new site, and that state's energy includes this, on which the methods can differ much. With 3 NMe₂, 1 of the surface's own F has gone to a new site, and that state's energy includes this, on which the methods can differ much. NMe₂ is dimethylamide. Its own record lists a doubt.", "r²SCAN+rVV10": 1.59, "HSE06-D3(BJ)": 1.42, "rev-vdW-DF2": 1.35, "RPBE": 1.38, "ωB97M-V": 1.48}, {"member": "amorphous AlOF", "note": "[Al with 2 NMe₂] + HNMe₂ → [Al with 3 NMe₂] + HF. It starts from a rebuilt surface, 0.21 eV below the prepared one in r²SCAN+rVV10, in which the Al atom has 4 F and 2 O as neighbours. An O and an F have also traded sites about 5 Å from that atom, which gives 0.05 eV of that gain. With 2 NMe₂, 1 of the surface's own O has changed site. That state's energy includes this, on which the methods can differ much. With 3 NMe₂, 1 of the surface's own O has changed site. That state's energy includes this, on which the methods can differ much. With 3 NMe₂, the Al atom has moved 4.8 Å from its place in the rebuilt surface, and is already partly removed. NMe₂ is dimethylamide. By a learned potential, the surface with 3 NMe₂ on its Al atom and 3 F fewer is metastable by about 1.9 eV. Its own record lists a doubt.", "r²SCAN+rVV10": 2.93, "HSE06-D3(BJ)": 2.72, "rev-vdW-DF2": 2.84, "RPBE": 2.76, "ωB97M-V": 2.9}, {"member": "amorphous Al₂O₃ with 7.2 F per nm²", "note": "[Al with 2 NMe₂] + HNMe₂ → [Al with 3 NMe₂] + HF. With 2 NMe₂, the Al atom has moved 2.9 Å from its site. With 3 NMe₂, 1 of the surface's own O has changed site. That state's energy includes this, on which the methods can differ much. With 3 NMe₂, the Al atom has moved 4.3 Å from its site, and is already partly removed. NMe₂ is dimethylamide. The whole face can rebuild to a lower form. Its own record lists a doubt.", "r²SCAN+rVV10": 1.72, "HSE06-D3(BJ)": 1.58, "rev-vdW-DF2": 1.73, "RPBE": 2.34, "ωB97M-V": 1.67}, {"member": "amorphous HfF₄", "note": "[Hf with 2 NMe₂] + HNMe₂ → [Hf with 3 NMe₂] + HF. NMe₂ is dimethylamide. By a learned potential, the surface with 3 NMe₂ on its Hf atom and 3 F fewer is metastable by about 0.5 eV. Its own record lists a doubt.", "r²SCAN+rVV10": 1.4, "HSE06-D3(BJ)": 1.4, "rev-vdW-DF2": 1.42, "RPBE": 2.29, "ωB97M-V": 1.41}, {"member": "amorphous HfOF₂", "note": "[Hf with 2 NMe₂] + HNMe₂ → [Hf with 3 NMe₂] + HF. It starts from a rebuilt surface, 0.24 eV below the prepared one in r²SCAN+rVV10, in which the Hf atom has moved 2.1 Å and has 6 F and 1 O as neighbours. With 2 NMe₂, 1 of the surface's own F has gone to a new site, and that state's energy includes this, on which the methods can differ much. With 3 NMe₂, 1 of the surface's own F has gone to a new site, and that state's energy includes this, on which the methods can differ much. NMe₂ is dimethylamide. Its own record lists a doubt.", "r²SCAN+rVV10": 1.34, "HSE06-D3(BJ)": 1.21, "rev-vdW-DF2": 1.26, "RPBE": 1.73, "ωB97M-V": 1.27}, {"member": "amorphous HfO₂ with 6.7 F per nm²", "note": "[Hf with 2 NMe₂] + HNMe₂ → [Hf with 3 NMe₂] + HF. It starts from a rebuilt surface, 0.21 eV below the prepared one in r²SCAN+rVV10, in which the Hf atom has 5 F and 1 O as neighbours. An O and an F beside that atom have traded sites. NMe₂ is dimethylamide. The whole face can rebuild to a lower form. Its own record lists a doubt.", "r²SCAN+rVV10": 1.48, "HSE06-D3(BJ)": 1.35, "rev-vdW-DF2": 1.38, "RPBE": 1.79, "ωB97M-V": 1.41}, {"member": "amorphous ZrF₄", "note": "[Zr with 2 NMe₂] + HNMe₂ → [Zr with 3 NMe₂] + HF. With 3 NMe₂, the Zr atom has moved 2.7 Å from its site. NMe₂ is dimethylamide. By a learned potential, the surface with 3 NMe₂ on its Zr atom and 3 F fewer is metastable by about 0.8 eV. Its own record lists a doubt.", "r²SCAN+rVV10": 1.31, "HSE06-D3(BJ)": 1.16, "rev-vdW-DF2": 1.14, "RPBE": 1.33, "ωB97M-V": 1.3}, {"member": "fluorinated anatase TiO₂(101), with 10.3 F per nm²", "note": "[Ti with 2 NMe₂] + HNMe₂ → [Ti with 3 NMe₂] + HF. With 3 NMe₂, 1 of the surface's own O has changed site. That state's energy includes this, on which the methods can differ much. With 3 NMe₂, the Ti atom has moved 2.7 Å from its site, and is already partly removed. NMe₂ is dimethylamide. By a learned potential, the surface with 3 NMe₂ on its Ti atom and 3 F fewer is metastable by about 0.7 eV.", "r²SCAN+rVV10": 1.71, "HSE06-D3(BJ)": 1.67, "rev-vdW-DF2": 1.41, "RPBE": 1.16}, {"member": "fluorinated bixbyite In₂O₃(111), with 3.4 F per nm²", "note": "[In with 2 NMe₂] + HNMe₂ → [In with 3 NMe₂] + HF. NMe₂ is dimethylamide. By a learned potential, the surface with 2 NMe₂ on its In atom and 2 F fewer is metastable by about 0.9 eV.", "r²SCAN+rVV10": 1.44, "HSE06-D3(BJ)": 1.32, "rev-vdW-DF2": 1.35, "RPBE": 2.12, "ωB97M-V": 1.4}, {"member": "fluorinated bixbyite Y₂O₃(111), with 3.1 F per nm²", "note": "[Y with 2 NMe₂] + HNMe₂ → [Y with 3 NMe₂] + HF. NMe₂ is dimethylamide. By a learned potential, the surface with 3 NMe₂ on its Y atom and 3 F fewer is metastable by about 1.3 eV.", "r²SCAN+rVV10": 2.33, "HSE06-D3(BJ)": 2.26, "rev-vdW-DF2": 2.32, "RPBE": 3.11, "ωB97M-V": 2.27}, {"member": "fluorinated monoclinic HfO₂(-111), with 18.3 F per nm²", "note": "[Hf with 2 NMe₂] + HNMe₂ → [Hf with 3 NMe₂] + HF. It starts from a rebuilt surface, 1.19 eV below the prepared one in r²SCAN+rVV10, in which the Hf atom has already come out onto the surface, 6.3 Å from its site, and has 6 F as neighbours. An O and an F have also traded sites 8 Å from that atom, which gives 0.2 eV of that gain. With 2 NMe₂, 1 of the surface's own O has changed site. That state's energy includes this, on which the methods can differ much. With 2 NMe₂, the Hf atom has sunk back towards the slab, which undoes part of the rebuilding. With 3 NMe₂, 1 of the surface's own O has changed site. That state's energy includes this, on which the methods can differ much. With 3 NMe₂, the Hf atom has moved 6.2 Å from its place in the rebuilt surface. NMe₂ is dimethylamide. The whole face can rebuild to a lower form. Its own record lists a doubt.", "r²SCAN+rVV10": 1.16, "HSE06-D3(BJ)": 1.14, "rev-vdW-DF2": 1.12, "ωB97M-V": 1.04}, {"member": "fluorinated monoclinic ZrO₂(-111), with 18.0 F per nm²", "note": "[Zr with 2 NMe₂] + HNMe₂ → [Zr with 3 NMe₂] + HF. It starts from a rebuilt surface, 0.85 eV below the prepared one in r²SCAN+rVV10, in which the Zr atom has already come out onto the surface, 6.4 Å from its site, and has 6 F as neighbours. An O and an F have also traded sites 8 Å from that atom, which gives 0.2 eV of that gain. With 2 NMe₂, 1 of the surface's own O has changed site. That state's energy includes this, on which the methods can differ much. With 2 NMe₂, the Zr atom has sunk back towards the slab, which undoes part of the rebuilding. With 3 NMe₂, 1 of the surface's own O has changed site. That state's energy includes this, on which the methods can differ much. With 3 NMe₂, the Zr atom has moved 6.3 Å from its place in the rebuilt surface. NMe₂ is dimethylamide. The whole face can rebuild to a lower form. Its own record lists a doubt.", "r²SCAN+rVV10": 1.16, "rev-vdW-DF2": 1.12, "ωB97M-V": 1.1}, {"member": "fluorinated rutile SnO₂(110), with 9.3 F per nm²", "note": "One of its states wasn't found as a sound minimum, though it may have one."}, {"member": "fluorinated α-Al₂O₃(0001), with 10.2 F per nm²", "note": "[Al with 2 NMe₂] + HNMe₂ → [Al with 3 NMe₂] + HF. It starts from a rebuilt surface, 0.97 eV below the prepared one in r²SCAN+rVV10, in which the Al atom has moved 5.5 Å and has 3 F and 3 O as neighbours. NMe₂ is dimethylamide. By a learned potential, the surface with 3 NMe₂ on its Al atom and 3 F fewer is metastable by about 0.3 eV. Its own record lists a doubt.", "r²SCAN+rVV10": 1.66, "HSE06-D3(BJ)": 1.55, "rev-vdW-DF2": 1.59, "RPBE": 2.33, "ωB97M-V": 1.5}, {"member": "fluorinated α-Al₂O₃(0001), with 15.3 F per nm²", "note": "[Al with 2 NMe₂] + HNMe₂ → [Al with 3 NMe₂] + HF. With 2 NMe₂, 1 of the surface's own O has changed site. That state's energy includes this, on which the methods can differ much. With 2 NMe₂, the Al atom has moved 2.7 Å from its site, and is already partly removed. With 3 NMe₂, the Al atom has moved 3.7 Å from its site, and is already partly removed. NMe₂ is dimethylamide. By a learned potential, the surface with 2 NMe₂ on its Al atom and 2 F fewer is metastable by about 0.4 eV. Its own record lists a doubt.", "r²SCAN+rVV10": 2.21, "HSE06-D3(BJ)": 1.94, "rev-vdW-DF2": 1.96, "RPBE": 2.21, "ωB97M-V": 2.09}, {"member": "fluorinated β-Ga₂O₃(010), with 11.6 F per nm²", "note": "[Ga with 2 NMe₂] + HNMe₂ → [Ga with 3 NMe₂] + HF. With 3 NMe₂, the Ga atom has moved 4.5 Å from its site, and is already partly removed. NMe₂ is dimethylamide. By a learned potential, the surface with 2 NMe₂ on its Ga atom and 2 F fewer is metastable by about 0.2 eV. The whole face can rebuild to a lower form.", "r²SCAN+rVV10": 0.97, "HSE06-D3(BJ)": 0.54, "rev-vdW-DF2": 0.69, "RPBE": 0.48}, {"member": "α-AlF₃(01-12) at its fivefold site", "note": "[Al with 2 NMe₂] + HNMe₂ → [Al with 3 NMe₂] + HF. With 3 NMe₂, the Al atom has moved 3.5 Å from its site, and is already partly removed. NMe₂ is dimethylamide. By a learned potential, the surface with 2 NMe₂ on its Al atom and 2 F fewer is metastable by about 2.0 eV.", "r²SCAN+rVV10": 1.57, "HSE06-D3(BJ)": 1.25, "rev-vdW-DF2": 1.28, "ωB97M-V": 1.45}, {"member": "α-AlF₃(01-12) at its sixfold site", "note": "[Al with 2 NMe₂] + HNMe₂ → [Al with 3 NMe₂] + HF. With 3 NMe₂, the Al atom has moved 3.2 Å from its site, and is already partly removed. NMe₂ is dimethylamide. By a learned potential, the surface with 2 NMe₂ on its Al atom and 2 F fewer is metastable by about 1.3 eV.", "r²SCAN+rVV10": 1.3, "HSE06-D3(BJ)": 1.0, "rev-vdW-DF2": 0.96, "RPBE": 0.7, "ωB97M-V": 1.16}, {"member": "α-AlF₃(01-12) with one added AlF₃ unit", "note": "[Al with 2 NMe₂] + HNMe₂ → [Al with 3 NMe₂] + HF. With 2 NMe₂, the Al atom has moved 3.5 Å from its site. With 3 NMe₂, the Al atom has moved 3.4 Å from its site. NMe₂ is dimethylamide.", "r²SCAN+rVV10": 1.45, "HSE06-D3(BJ)": 1.33, "rev-vdW-DF2": 1.34, "RPBE": 1.7, "ωB97M-V": 1.35}, {"member": "α-AlF₃(11-20)", "note": "[Al with 2 NMe₂] + HNMe₂ → [Al with 3 NMe₂] + HF. NMe₂ is dimethylamide. By a learned potential, the surface with 3 NMe₂ on its Al atom and 3 F fewer is metastable by about 1.1 eV.", "r²SCAN+rVV10": 2.29, "HSE06-D3(BJ)": 2.1, "rev-vdW-DF2": 2.13, "RPBE": 2.42, "ωB97M-V": 2.19}, {"member": "β-ZrF₄(-111)", "note": "[Zr with 2 NMe₂] + HNMe₂ → [Zr with 3 NMe₂] + HF. With 3 NMe₂, the Zr atom has moved 2.7 Å from its site, and is already partly removed. NMe₂ is dimethylamide. By a learned potential, the surface with 3 NMe₂ on its Zr atom and 3 F fewer is metastable by about 0.8 eV.", "r²SCAN+rVV10": 1.44, "HSE06-D3(BJ)": 1.22, "rev-vdW-DF2": 1.28, "RPBE": 1.51, "ωB97M-V": 1.51}, {"member": "β-ZrF₄(100)", "note": "[Zr with 2 NMe₂] + HNMe₂ → [Zr with 3 NMe₂] + HF. With 3 NMe₂, the Zr atom has moved 2.7 Å from its site, and is already partly removed. NMe₂ is dimethylamide. By a learned potential, the surface with 2 NMe₂ on its Zr atom and 2 F fewer is metastable by about 0.3 eV.", "r²SCAN+rVV10": 1.84, "HSE06-D3(BJ)": 1.65, "rev-vdW-DF2": 1.51, "RPBE": 1.41, "ωB97M-V": 1.82}, {"member": "β-ZrF₄(100) with one added ZrF₄ unit", "note": "[Zr with 2 NMe₂] + HNMe₂ → [Zr with 3 NMe₂] + HF. It starts from a rebuilt surface, 0.06 eV below the prepared one in r²SCAN+rVV10, in which the Zr atom has 6 F as neighbours. HSE06-D3(BJ), rev-vdW-DF2 and above all RPBE put the prepared surface below the rebuilt one, which shifts their values wherever only one side is rebuilt. With 2 NMe₂, the Zr atom has moved 2.1 Å from its place in the rebuilt surface. With 3 NMe₂, the Zr atom has moved 2.3 Å from its place in the rebuilt surface, and is already partly removed. NMe₂ is dimethylamide.", "HSE06-D3(BJ)": 0.98, "rev-vdW-DF2": 1.04, "RPBE": 1.46}]}, {"quantity": "the energy for the atom to leave with its ligands, in eV", "methods_and_checks": ["A model of a step in thermal atomic layer etching. Materials and reagents are varied systematically, so this pair needn't be a known or workable etch. Each value is the energy of its equation's right side less the left, so a large positive one is a very unfavourable step. What isn't in square brackets is a gas. Each gas is the one written molecule, though some would condense or form dimers, as those of Al and Ga do strongly. Plane-wave PAW DFT, with no zero-point terms. Learned potentials proposed the structures, r²SCAN+rVV10 converged them, and any other method is a single point on those. RPBE has no dispersion term, so can put a state that dispersion binds, as it does a large adsorbed molecule, far too high. This sort missed our check against the temperatures at which chlorosilanes and TiCl₄ begin to etch fluoride powders, which tests only an order. Over 17 cases, the energy of an atom's whole removal from one flat face in r²SCAN+rVV10 put 28 of 38 like pairs (74%) in the measured order, where the mark was 75% and chance gives 50%. Those cases rest on seven slabs, and no other ligand or sort of surface was tested. With two or more ligands on the atom, one search alone can miss a far lower form. "], "members": [{"member": "GaF₃(01-12) at its fivefold site", "note": "[Ga with 3 NMe₂] → [vacancy] + Ga(NMe₂)₃. With 3 NMe₂, the Ga atom has moved 3.8 Å from its site, and is already partly removed. By a learned potential, the surface with 3 NMe₂ on its Ga atom and 3 F fewer is metastable by about 1.7 eV. In r²SCAN+rVV10 the vacancy can heal by 1.1 eV.", "r²SCAN+rVV10": 5.11, "HSE06-D3(BJ)": 4.58, "rev-vdW-DF2": 4.38, "RPBE": 1.44, "ωB97M-V": 5.09}, {"member": "GaF₃(01-12) at its sixfold site", "note": "[Ga with 3 NMe₂] → [vacancy] + Ga(NMe₂)₃. With 3 NMe₂, the Ga atom has moved 3.3 Å from its site, and is already partly removed. By a learned potential, the surface with 3 NMe₂ on its Ga atom and 3 F fewer is metastable by about 0.7 eV. In r²SCAN+rVV10 the vacancy can heal by 1.0 eV.", "r²SCAN+rVV10": 5.35, "HSE06-D3(BJ)": 4.83, "rev-vdW-DF2": 4.55, "RPBE": 1.51, "ωB97M-V": 5.23}, {"member": "GaF₃(01-12) with one added GaF₃ unit", "note": "[Ga with 3 NMe₂] → [vacancy] + Ga(NMe₂)₃.", "r²SCAN+rVV10": 4.18, "HSE06-D3(BJ)": 3.7, "rev-vdW-DF2": 3.49, "RPBE": 1.04}, {"member": "HfF₄(-111)", "note": "[Hf with 3 NMe₂] → [vacancy] + HfF(NMe₂)₃. By a learned potential, the surface with 3 NMe₂ on its Hf atom and 3 F fewer is metastable by about 0.6 eV. This slab ends otherwise than ZrF₄'s of the same face, with two terminal F on the site for one, so their difference isn't the element's.", "r²SCAN+rVV10": 3.61, "HSE06-D3(BJ)": 3.4, "rev-vdW-DF2": 2.86, "RPBE": 0.32, "ωB97M-V": 3.65}, {"member": "HfF₄(100)", "note": "[Hf with 3 NMe₂] → [vacancy] + HfF(NMe₂)₃. With 3 NMe₂, the Hf atom has moved 2.7 Å from its site, and is already partly removed. By a learned potential, the surface with 3 NMe₂ on its Hf atom and 3 F fewer is metastable by about 0.6 eV.", "r²SCAN+rVV10": 3.6, "HSE06-D3(BJ)": 3.29, "rev-vdW-DF2": 2.83, "RPBE": 0.22, "ωB97M-V": 3.74}, {"member": "HfF₄(100) with one added HfF₄ unit", "note": "[Hf with 3 NMe₂] → [vacancy] + HfF(NMe₂)₃. It starts from a rebuilt surface, 0.09 eV below the prepared one in r²SCAN+rVV10, in which the Hf atom has 6 F as neighbours. HSE06-D3(BJ), rev-vdW-DF2 and above all RPBE put the prepared surface below the rebuilt one, which shifts their values wherever only one side is rebuilt. With 3 NMe₂, the Hf atom has moved 2.3 Å from its place in the rebuilt surface, and is already partly removed.", "r²SCAN+rVV10": 3.4, "HSE06-D3(BJ)": 3.03, "rev-vdW-DF2": 2.58, "RPBE": 0.05, "ωB97M-V": 3.45}, {"member": "InF₃(01-12)", "note": "[In with 3 NMe₂] → [vacancy] + In(NMe₂)₃. With 3 NMe₂, the In atom has moved 2.3 Å from its site, and is already partly removed. By a learned potential, the surface with 3 NMe₂ on its In atom and 3 F fewer is metastable by about 1.0 eV.", "r²SCAN+rVV10": 4.57, "HSE06-D3(BJ)": 4.11, "rev-vdW-DF2": 3.91, "RPBE": 1.3, "ωB97M-V": 4.51}, {"member": "LaF₃(0001)", "note": "[La with 3 NMe₂] → [vacancy] + La(NMe₂)₃. By a learned potential, the surface with 3 NMe₂ on its La atom and 3 F fewer is metastable by about 0.4 eV.", "r²SCAN+rVV10": 5.14, "HSE06-D3(BJ)": 4.88, "rev-vdW-DF2": 4.17, "RPBE": 0.31, "ωB97M-V": 5.47}, {"member": "ScF₃(100) at its fivefold site", "note": "[Sc with 3 NMe₂] → [vacancy] + Sc(NMe₂)₃. With 3 NMe₂, the Sc atom has moved 3.3 Å from its site, and is already partly removed. By a learned potential, the surface with 3 NMe₂ on its Sc atom and 3 F fewer is metastable by about 0.3 eV. In r²SCAN+rVV10 the vacancy can heal by 0.5 eV. Its own record lists a doubt.", "r²SCAN+rVV10": 4.9, "HSE06-D3(BJ)": 5.06, "rev-vdW-DF2": 4.5, "RPBE": 2.89, "ωB97M-V": 4.96}, {"member": "ScF₃(100) at its sixfold site", "note": "[Sc with 3 NMe₂] → [vacancy] + Sc(NMe₂)₃. With 3 NMe₂, the Sc atom has moved 3.1 Å from its site, and is already partly removed. By a learned potential, the surface with 3 NMe₂ on its Sc atom and 3 F fewer is metastable by about 0.8 eV. Its own record lists a doubt.", "r²SCAN+rVV10": 4.17, "HSE06-D3(BJ)": 4.5, "rev-vdW-DF2": 3.85, "RPBE": 2.26, "ωB97M-V": 4.11}, {"member": "SnF₄(001)", "note": "[Sn with 3 NMe₂] → [vacancy] + SnF(NMe₂)₃. With 3 NMe₂, the Sn atom has moved 2.1 Å from its site, and is already partly removed. By a learned potential, the surface with 3 NMe₂ on its Sn atom and 3 F fewer is metastable by about 1.9 eV.", "r²SCAN+rVV10": 4.66, "HSE06-D3(BJ)": 3.99, "RPBE": 1.33, "ωB97M-V": 4.33}, {"member": "YF₃(010)", "note": "[Y with 3 NMe₂] → [vacancy] + Y(NMe₂)₃. By a learned potential, the surface with 3 NMe₂ on its Y atom and 3 F fewer is metastable by about 1.9 eV.", "r²SCAN+rVV10": 4.57, "HSE06-D3(BJ)": 4.04, "rev-vdW-DF2": 3.61, "RPBE": -0.01, "ωB97M-V": 4.71}, {"member": "amorphous AlF₃", "note": "[Al with 3 NMe₂] → [vacancy] + Al(NMe₂)₃. With 3 NMe₂, 1 of the surface's own F has gone to a new site, and that state's energy includes this, on which the methods can differ much. Its own record lists a doubt.", "r²SCAN+rVV10": 4.3, "HSE06-D3(BJ)": 4.0, "rev-vdW-DF2": 3.74, "RPBE": 1.44, "ωB97M-V": 4.31}, {"member": "amorphous AlOF", "note": "[Al with 3 NMe₂] → [vacancy] + Al(NMe₂)₃. It starts from a rebuilt surface, 0.21 eV below the prepared one in r²SCAN+rVV10, in which the Al atom has 4 F and 2 O as neighbours. An O and an F have also traded sites about 5 Å from that atom, which gives 0.05 eV of that gain. With 3 NMe₂, 1 of the surface's own O has changed site. That state's energy includes this, on which the methods can differ much. With 3 NMe₂, the Al atom has moved 4.8 Å from its place in the rebuilt surface, and is already partly removed. Around the vacancy, 1 of the surface's own O has changed site. That state's energy includes this, on which the methods can differ much. By a learned potential, the surface with 3 NMe₂ on its Al atom and 3 F fewer is metastable by about 1.9 eV. In r²SCAN+rVV10 the vacancy can heal by 0.8 eV. Its own record lists a doubt.", "r²SCAN+rVV10": 4.03, "HSE06-D3(BJ)": 3.94, "rev-vdW-DF2": 3.19, "RPBE": 0.77, "ωB97M-V": 4.01}, {"member": "amorphous Al₂O₃ with 7.2 F per nm²", "note": "[Al with 3 NMe₂] → [vacancy] + Al(NMe₂)₃. With 3 NMe₂, 1 of the surface's own O has changed site. That state's energy includes this, on which the methods can differ much. With 3 NMe₂, the Al atom has moved 4.3 Å from its site, and is already partly removed. The whole face can rebuild to a lower form. Its own record lists a doubt.", "r²SCAN+rVV10": 3.13, "HSE06-D3(BJ)": 3.16, "rev-vdW-DF2": 2.7, "RPBE": 0.72, "ωB97M-V": 3.22}, {"member": "amorphous HfF₄", "note": "[Hf with 3 NMe₂] → [vacancy] + HfF(NMe₂)₃. By a learned potential, the surface with 3 NMe₂ on its Hf atom and 3 F fewer is metastable by about 0.5 eV. Its own record lists a doubt.", "r²SCAN+rVV10": 3.43, "HSE06-D3(BJ)": 3.04, "rev-vdW-DF2": 2.49, "ωB97M-V": 3.51}, {"member": "amorphous HfOF₂", "note": "[Hf with 3 NMe₂] → [vacancy] + HfF(NMe₂)₃. It starts from a rebuilt surface, 0.24 eV below the prepared one in r²SCAN+rVV10, in which the Hf atom has moved 2.1 Å and has 6 F and 1 O as neighbours. With 3 NMe₂, 1 of the surface's own F has gone to a new site, and that state's energy includes this, on which the methods can differ much. Its own record lists a doubt.", "r²SCAN+rVV10": 4.02, "HSE06-D3(BJ)": 3.65, "rev-vdW-DF2": 3.09, "RPBE": -0.21, "ωB97M-V": 4.27}, {"member": "amorphous HfO₂ with 6.7 F per nm²", "note": "[Hf with 3 NMe₂] → [vacancy] + HfF(NMe₂)₃. It starts from a rebuilt surface, 0.21 eV below the prepared one in r²SCAN+rVV10, in which the Hf atom has 5 F and 1 O as neighbours. An O and an F beside that atom have traded sites. Around the vacancy, 1 of the surface's own O has changed site. That state's energy includes this, on which the methods can differ much. The whole face can rebuild to a lower form. Its own record lists a doubt.", "r²SCAN+rVV10": 4.93, "HSE06-D3(BJ)": 4.84, "rev-vdW-DF2": 4.03, "RPBE": 1.22, "ωB97M-V": 5.25}, {"member": "amorphous ZrF₄", "note": "[Zr with 3 NMe₂] → [vacancy] + ZrF(NMe₂)₃. With 3 NMe₂, the Zr atom has moved 2.7 Å from its site. By a learned potential, the surface with 3 NMe₂ on its Zr atom and 3 F fewer is metastable by about 0.8 eV. Its own record lists a doubt.", "r²SCAN+rVV10": 3.32, "HSE06-D3(BJ)": 3.22, "rev-vdW-DF2": 2.79, "RPBE": 0.9, "ωB97M-V": 3.35}, {"member": "fluorinated anatase TiO₂(101), with 10.3 F per nm²", "note": "[Ti with 3 NMe₂] → [vacancy] + TiF(NMe₂)₃. With 3 NMe₂, 1 of the surface's own O has changed site. That state's energy includes this, on which the methods can differ much. With 3 NMe₂, the Ti atom has moved 2.7 Å from its site, and is already partly removed. Around the vacancy, 1 of the surface's own O has changed site. That state's energy includes this, on which the methods can differ much. By a learned potential, the surface with 3 NMe₂ on its Ti atom and 3 F fewer is metastable by about 0.7 eV.", "r²SCAN+rVV10": 3.19, "HSE06-D3(BJ)": 3.3, "rev-vdW-DF2": 2.62, "RPBE": 0.16}, {"member": "fluorinated bixbyite In₂O₃(111), with 3.4 F per nm²", "note": "[In with 3 NMe₂] → [vacancy] + In(NMe₂)₃. By a learned potential, the surface with 3 NMe₂ on its In atom and 3 F fewer is metastable by about 0.7 eV.", "r²SCAN+rVV10": 5.03, "HSE06-D3(BJ)": 4.78, "rev-vdW-DF2": 4.0, "RPBE": 0.78, "ωB97M-V": 5.15}, {"member": "fluorinated bixbyite Y₂O₃(111), with 3.1 F per nm²", "note": "[Y with 3 NMe₂] → [vacancy] + Y(NMe₂)₃. By a learned potential, the surface with 3 NMe₂ on its Y atom and 3 F fewer is metastable by about 1.3 eV.", "r²SCAN+rVV10": 6.46, "HSE06-D3(BJ)": 6.4, "rev-vdW-DF2": 5.49, "RPBE": 1.94, "ωB97M-V": 6.93}, {"member": "fluorinated monoclinic HfO₂(-111), with 18.3 F per nm²", "note": "[Hf with 3 NMe₂] → [vacancy] + HfF(NMe₂)₃. It starts from a rebuilt surface, 1.19 eV below the prepared one in r²SCAN+rVV10, in which the Hf atom has already come out onto the surface, 6.3 Å from its site, and has 6 F as neighbours. An O and an F have also traded sites 8 Å from that atom, which gives 0.2 eV of that gain. With 3 NMe₂, 1 of the surface's own O has changed site. That state's energy includes this, on which the methods can differ much. With 3 NMe₂, the Hf atom has moved 6.2 Å from its place in the rebuilt surface. The whole face can rebuild to a lower form. Its own record lists a doubt.", "r²SCAN+rVV10": 3.41, "HSE06-D3(BJ)": 3.15, "rev-vdW-DF2": 2.51, "ωB97M-V": 3.63}, {"member": "fluorinated monoclinic ZrO₂(-111), with 18.0 F per nm²", "note": "[Zr with 3 NMe₂] → [vacancy] + ZrF(NMe₂)₃. It starts from a rebuilt surface, 0.85 eV below the prepared one in r²SCAN+rVV10, in which the Zr atom has already come out onto the surface, 6.4 Å from its site, and has 6 F as neighbours. An O and an F have also traded sites 8 Å from that atom, which gives 0.2 eV of that gain. With 3 NMe₂, 1 of the surface's own O has changed site. That state's energy includes this, on which the methods can differ much. With 3 NMe₂, the Zr atom has moved 6.3 Å from its place in the rebuilt surface. The whole face can rebuild to a lower form. Its own record lists a doubt.", "r²SCAN+rVV10": 3.37, "HSE06-D3(BJ)": 3.21, "rev-vdW-DF2": 2.58, "ωB97M-V": 3.57}, {"member": "fluorinated rutile SnO₂(110), with 9.3 F per nm²", "note": "One of its states wasn't found as a sound minimum, though it may have one."}, {"member": "fluorinated α-Al₂O₃(0001), with 10.2 F per nm²", "note": "[Al with 3 NMe₂] → [vacancy] + Al(NMe₂)₃. It starts from a rebuilt surface, 0.97 eV below the prepared one in r²SCAN+rVV10, in which the Al atom has moved 5.5 Å and has 3 F and 3 O as neighbours. By a learned potential, the surface with 3 NMe₂ on its Al atom and 3 F fewer is metastable by about 0.3 eV. Its own record lists a doubt.", "r²SCAN+rVV10": 5.51, "HSE06-D3(BJ)": 5.59, "rev-vdW-DF2": 4.96, "RPBE": 2.49, "ωB97M-V": 5.64}, {"member": "fluorinated α-Al₂O₃(0001), with 15.3 F per nm²", "note": "[Al with 3 NMe₂] → [vacancy] + Al(NMe₂)₃. With 3 NMe₂, the Al atom has moved 3.7 Å from its site, and is already partly removed. Its own record lists a doubt.", "r²SCAN+rVV10": 1.12, "HSE06-D3(BJ)": 1.2, "rev-vdW-DF2": 0.82, "RPBE": -1.1}, {"member": "fluorinated β-Ga₂O₃(010), with 11.6 F per nm²", "note": "[Ga with 3 NMe₂] → [vacancy] + Ga(NMe₂)₃. With 3 NMe₂, the Ga atom has moved 4.5 Å from its site, and is already partly removed. In r²SCAN+rVV10 the vacancy can heal by 1.2 eV. The whole face can rebuild to a lower form.", "r²SCAN+rVV10": 5.5, "HSE06-D3(BJ)": 5.31, "rev-vdW-DF2": 4.84, "RPBE": 2.47}, {"member": "α-AlF₃(01-12) at its fivefold site", "note": "[Al with 3 NMe₂] → [vacancy] + Al(NMe₂)₃. With 3 NMe₂, the Al atom has moved 3.5 Å from its site, and is already partly removed. By a learned potential, the surface with 3 NMe₂ on its Al atom and 3 F fewer is metastable by about 1.6 eV. In r²SCAN+rVV10 the vacancy can heal by 0.7 eV.", "r²SCAN+rVV10": 4.47, "HSE06-D3(BJ)": 4.13, "rev-vdW-DF2": 3.75, "RPBE": 1.22, "ωB97M-V": 4.46}, {"member": "α-AlF₃(01-12) at its sixfold site", "note": "[Al with 3 NMe₂] → [vacancy] + Al(NMe₂)₃. With 3 NMe₂, the Al atom has moved 3.2 Å from its site, and is already partly removed. In r²SCAN+rVV10 the vacancy can heal by 0.8 eV.", "r²SCAN+rVV10": 5.14, "HSE06-D3(BJ)": 4.82, "rev-vdW-DF2": 4.45, "RPBE": 2.09, "ωB97M-V": 5.12}, {"member": "α-AlF₃(01-12) with one added AlF₃ unit", "note": "[Al with 3 NMe₂] → [vacancy] + Al(NMe₂)₃. With 3 NMe₂, the Al atom has moved 3.4 Å from its site.", "r²SCAN+rVV10": 4.15, "HSE06-D3(BJ)": 3.85, "rev-vdW-DF2": 3.52, "RPBE": 1.17, "ωB97M-V": 4.14}, {"member": "α-AlF₃(11-20)", "note": "[Al with 3 NMe₂] → [vacancy] + Al(NMe₂)₃. By a learned potential, the surface with 3 NMe₂ on its Al atom and 3 F fewer is metastable by about 1.1 eV. In r²SCAN+rVV10 the vacancy can heal by 0.9 eV.", "r²SCAN+rVV10": 3.5, "HSE06-D3(BJ)": 3.17, "rev-vdW-DF2": 2.84, "RPBE": 0.34, "ωB97M-V": 3.46}, {"member": "β-ZrF₄(-111)", "note": "[Zr with 3 NMe₂] → [vacancy] + ZrF(NMe₂)₃. With 3 NMe₂, the Zr atom has moved 2.7 Å from its site, and is already partly removed. By a learned potential, the surface with 3 NMe₂ on its Zr atom and 3 F fewer is metastable by about 0.8 eV.", "r²SCAN+rVV10": 2.79, "HSE06-D3(BJ)": 2.62, "rev-vdW-DF2": 2.14, "RPBE": -0.2, "ωB97M-V": 2.77}, {"member": "β-ZrF₄(100)", "note": "[Zr with 3 NMe₂] → [vacancy] + ZrF(NMe₂)₃. With 3 NMe₂, the Zr atom has moved 2.7 Å from its site, and is already partly removed.", "r²SCAN+rVV10": 3.44, "HSE06-D3(BJ)": 3.16, "rev-vdW-DF2": 2.72, "RPBE": 0.09, "ωB97M-V": 3.52}, {"member": "β-ZrF₄(100) with one added ZrF₄ unit", "note": "[Zr with 3 NMe₂] → [vacancy] + ZrF(NMe₂)₃. It starts from a rebuilt surface, 0.06 eV below the prepared one in r²SCAN+rVV10, in which the Zr atom has 6 F as neighbours. HSE06-D3(BJ), rev-vdW-DF2 and above all RPBE put the prepared surface below the rebuilt one, which shifts their values wherever only one side is rebuilt. With 3 NMe₂, the Zr atom has moved 2.3 Å from its place in the rebuilt surface, and is already partly removed.", "r²SCAN+rVV10": 3.34, "HSE06-D3(BJ)": 3.01, "rev-vdW-DF2": 2.58, "RPBE": 0.05}]}, {"quantity": "the energy of the whole removal from this site, in eV", "methods_and_checks": ["A model of a step in thermal atomic layer etching. Materials and reagents are varied systematically, so this pair needn't be a known or workable etch. Each value is the energy of its equation's right side less the left, so a large positive one is a very unfavourable step. What isn't in square brackets is a gas. Each gas is the one written molecule, though some would condense or form dimers, as those of Al and Ga do strongly. Plane-wave PAW DFT, with no zero-point terms. Learned potentials proposed the structures, r²SCAN+rVV10 converged them, and any other method is a single point on those. RPBE has no dispersion term, so can put a state that dispersion binds, as it does a large adsorbed molecule, far too high. This sort missed our check against the temperatures at which chlorosilanes and TiCl₄ begin to etch fluoride powders, which tests only an order. Over 17 cases, the energy of an atom's whole removal from one flat face in r²SCAN+rVV10 put 28 of 38 like pairs (74%) in the measured order, where the mark was 75% and chance gives 50%. Those cases rest on seven slabs, and no other ligand or sort of surface was tested. With two or more ligands on the atom, one search alone can miss a far lower form. "], "members": [{"member": "GaF₃(01-12) at its fivefold site", "note": "[surface] + 3 HNMe₂ → [vacancy] + Ga(NMe₂)₃ + 3 HF. In r²SCAN+rVV10 the vacancy can heal by 1.1 eV.", "r²SCAN+rVV10": 6.27, "HSE06-D3(BJ)": 5.59, "rev-vdW-DF2": 5.11, "RPBE": 4.17, "ωB97M-V": 5.96}, {"member": "GaF₃(01-12) at its sixfold site", "note": "[surface] + 3 HNMe₂ → [vacancy] + Ga(NMe₂)₃ + 3 HF. In r²SCAN+rVV10 the vacancy can heal by 1.0 eV.", "r²SCAN+rVV10": 6.17, "HSE06-D3(BJ)": 5.46, "rev-vdW-DF2": 5.0, "RPBE": 3.95, "ωB97M-V": 5.8}, {"member": "GaF₃(01-12) with one added GaF₃ unit", "note": "[surface] + 3 HNMe₂ → [vacancy] + Ga(NMe₂)₃ + 3 HF.", "r²SCAN+rVV10": 4.51, "HSE06-D3(BJ)": 3.84, "rev-vdW-DF2": 3.53, "RPBE": 2.84, "ωB97M-V": 4.22}, {"member": "HfF₄(-111)", "note": "[surface] + 3 HNMe₂ → [vacancy] + HfF(NMe₂)₃ + 3 HF. This slab ends otherwise than ZrF₄'s of the same face, with two terminal F on the site for one, so their difference isn't the element's.", "r²SCAN+rVV10": 6.41, "HSE06-D3(BJ)": 6.06, "rev-vdW-DF2": 5.65, "RPBE": 4.92, "ωB97M-V": 6.38}, {"member": "HfF₄(100)", "note": "[surface] + 3 HNMe₂ → [vacancy] + HfF(NMe₂)₃ + 3 HF.", "r²SCAN+rVV10": 7.1, "HSE06-D3(BJ)": 6.5, "rev-vdW-DF2": 6.0, "RPBE": 4.56, "ωB97M-V": 7.12}, {"member": "HfF₄(100) with one added HfF₄ unit", "note": "[surface] + 3 HNMe₂ → [vacancy] + HfF(NMe₂)₃ + 3 HF. It starts from a rebuilt surface, 0.09 eV below the prepared one in r²SCAN+rVV10, in which the Hf atom has 6 F as neighbours. HSE06-D3(BJ), rev-vdW-DF2 and above all RPBE put the prepared surface below the rebuilt one, which shifts their values wherever only one side is rebuilt.", "r²SCAN+rVV10": 5.66, "HSE06-D3(BJ)": 4.88, "rev-vdW-DF2": 4.57, "ωB97M-V": 5.7}, {"member": "InF₃(01-12)", "note": "[surface] + 3 HNMe₂ → [vacancy] + In(NMe₂)₃ + 3 HF.", "r²SCAN+rVV10": 6.66, "HSE06-D3(BJ)": 6.01, "rev-vdW-DF2": 5.46, "RPBE": 4.62, "ωB97M-V": 6.41}, {"member": "LaF₃(0001)", "note": "[surface] + 3 HNMe₂ → [vacancy] + La(NMe₂)₃ + 3 HF.", "r²SCAN+rVV10": 10.87, "HSE06-D3(BJ)": 10.22, "rev-vdW-DF2": 9.77, "RPBE": 7.82, "ωB97M-V": 11.14}, {"member": "ScF₃(100) at its fivefold site", "note": "[surface] + 3 HNMe₂ → [vacancy] + Sc(NMe₂)₃ + 3 HF. In r²SCAN+rVV10 the vacancy can heal by 0.5 eV. Its own record lists a doubt.", "r²SCAN+rVV10": 9.14, "HSE06-D3(BJ)": 9.45, "rev-vdW-DF2": 8.73, "RPBE": 8.85, "ωB97M-V": 9.22}, {"member": "ScF₃(100) at its sixfold site", "note": "[surface] + 3 HNMe₂ → [vacancy] + Sc(NMe₂)₃ + 3 HF. Its own record lists a doubt.", "r²SCAN+rVV10": 8.67, "HSE06-D3(BJ)": 8.99, "rev-vdW-DF2": 8.29, "RPBE": 8.47, "ωB97M-V": 8.72}, {"member": "SnF₄(001)", "note": "[surface] + 3 HNMe₂ → [vacancy] + SnF(NMe₂)₃ + 3 HF.", "r²SCAN+rVV10": 6.14, "HSE06-D3(BJ)": 5.35, "rev-vdW-DF2": 4.65, "RPBE": 3.38, "ωB97M-V": 5.69}, {"member": "YF₃(010)", "note": "[surface] + 3 HNMe₂ → [vacancy] + Y(NMe₂)₃ + 3 HF.", "r²SCAN+rVV10": 10.93, "HSE06-D3(BJ)": 10.16, "rev-vdW-DF2": 9.84, "RPBE": 8.09, "ωB97M-V": 11.08}, {"member": "amorphous AlF₃", "note": "[surface] + 3 HNMe₂ → [vacancy] + Al(NMe₂)₃ + 3 HF. Its own record lists a doubt.", "r²SCAN+rVV10": 7.57, "HSE06-D3(BJ)": 6.91, "rev-vdW-DF2": 6.71, "RPBE": 5.82, "ωB97M-V": 7.28}, {"member": "amorphous AlOF", "note": "[surface] + 3 HNMe₂ → [vacancy] + Al(NMe₂)₃ + 3 HF. It starts from a rebuilt surface, 0.21 eV below the prepared one in r²SCAN+rVV10, in which the Al atom has 4 F and 2 O as neighbours. An O and an F have also traded sites about 5 Å from that atom, which gives 0.05 eV of that gain. Around the vacancy, 1 of the surface's own O has changed site. That state's energy includes this, on which the methods can differ much. In r²SCAN+rVV10 the vacancy can heal by 0.8 eV. Its own record lists a doubt.", "r²SCAN+rVV10": 8.74, "HSE06-D3(BJ)": 8.22, "rev-vdW-DF2": 7.61, "RPBE": 6.18, "ωB97M-V": 8.49}, {"member": "amorphous Al₂O₃ with 7.2 F per nm²", "note": "[surface] + 3 HNMe₂ → [vacancy] + Al(NMe₂)₃ + 3 HF. The whole face can rebuild to a lower form. Its own record lists a doubt.", "r²SCAN+rVV10": 6.5, "HSE06-D3(BJ)": 6.19, "rev-vdW-DF2": 5.78, "RPBE": 5.14, "ωB97M-V": 6.24}, {"member": "amorphous HfF₄", "note": "[surface] + 3 HNMe₂ → [vacancy] + HfF(NMe₂)₃ + 3 HF. Its own record lists a doubt.", "r²SCAN+rVV10": 6.44, "HSE06-D3(BJ)": 5.99, "rev-vdW-DF2": 5.53, "RPBE": 4.47, "ωB97M-V": 6.48}, {"member": "amorphous HfOF₂", "note": "[surface] + 3 HNMe₂ → [vacancy] + HfF(NMe₂)₃ + 3 HF. It starts from a rebuilt surface, 0.24 eV below the prepared one in r²SCAN+rVV10, in which the Hf atom has moved 2.1 Å and has 6 F and 1 O as neighbours. Its own record lists a doubt.", "r²SCAN+rVV10": 6.64, "HSE06-D3(BJ)": 5.91, "rev-vdW-DF2": 5.55, "ωB97M-V": 6.72}, {"member": "amorphous HfO₂ with 6.7 F per nm²", "note": "[surface] + 3 HNMe₂ → [vacancy] + HfF(NMe₂)₃ + 3 HF. It starts from a rebuilt surface, 0.21 eV below the prepared one in r²SCAN+rVV10, in which the Hf atom has 5 F and 1 O as neighbours. An O and an F beside that atom have traded sites. Around the vacancy, 1 of the surface's own O has changed site. That state's energy includes this, on which the methods can differ much. The whole face can rebuild to a lower form. Its own record lists a doubt.", "r²SCAN+rVV10": 7.98, "HSE06-D3(BJ)": 7.54, "rev-vdW-DF2": 6.94, "RPBE": 5.73, "ωB97M-V": 8.09}, {"member": "amorphous ZrF₄", "note": "[surface] + 3 HNMe₂ → [vacancy] + ZrF(NMe₂)₃ + 3 HF. Its own record lists a doubt.", "r²SCAN+rVV10": 6.52, "HSE06-D3(BJ)": 6.09, "rev-vdW-DF2": 5.79, "ωB97M-V": 6.55}, {"member": "fluorinated anatase TiO₂(101), with 10.3 F per nm²", "note": "[surface] + 3 HNMe₂ → [vacancy] + TiF(NMe₂)₃ + 3 HF. Around the vacancy, 1 of the surface's own O has changed site. That state's energy includes this, on which the methods can differ much.", "r²SCAN+rVV10": 6.38, "HSE06-D3(BJ)": 6.2, "rev-vdW-DF2": 5.5, "RPBE": 4.32, "ωB97M-V": 6.34}, {"member": "fluorinated bixbyite In₂O₃(111), with 3.4 F per nm²", "note": "[surface] + 3 HNMe₂ → [vacancy] + In(NMe₂)₃ + 3 HF.", "r²SCAN+rVV10": 8.45, "HSE06-D3(BJ)": 7.77, "rev-vdW-DF2": 7.16, "RPBE": 6.0, "ωB97M-V": 8.42}, {"member": "fluorinated bixbyite Y₂O₃(111), with 3.1 F per nm²", "note": "[surface] + 3 HNMe₂ → [vacancy] + Y(NMe₂)₃ + 3 HF.", "r²SCAN+rVV10": 12.93, "HSE06-D3(BJ)": 12.5, "rev-vdW-DF2": 11.91, "RPBE": 10.42, "ωB97M-V": 13.27}, {"member": "fluorinated monoclinic HfO₂(-111), with 18.3 F per nm²", "note": "[surface] + 3 HNMe₂ → [vacancy] + HfF(NMe₂)₃ + 3 HF. It starts from a rebuilt surface, 1.19 eV below the prepared one in r²SCAN+rVV10, in which the Hf atom has already come out onto the surface, 6.3 Å from its site, and has 6 F as neighbours. An O and an F have also traded sites 8 Å from that atom, which gives 0.2 eV of that gain. The whole face can rebuild to a lower form. Its own record lists a doubt.", "r²SCAN+rVV10": 6.23, "HSE06-D3(BJ)": 5.86, "rev-vdW-DF2": 5.49, "RPBE": 4.78, "ωB97M-V": 6.3}, {"member": "fluorinated monoclinic ZrO₂(-111), with 18.0 F per nm²", "note": "[surface] + 3 HNMe₂ → [vacancy] + ZrF(NMe₂)₃ + 3 HF. It starts from a rebuilt surface, 0.85 eV below the prepared one in r²SCAN+rVV10, in which the Zr atom has already come out onto the surface, 6.4 Å from its site, and has 6 F as neighbours. An O and an F have also traded sites 8 Å from that atom, which gives 0.2 eV of that gain. The whole face can rebuild to a lower form. Its own record lists a doubt.", "r²SCAN+rVV10": 6.2, "HSE06-D3(BJ)": 5.82, "rev-vdW-DF2": 5.5, "RPBE": 4.73, "ωB97M-V": 6.28}, {"member": "fluorinated rutile SnO₂(110), with 9.3 F per nm²", "note": "[surface] + 3 HNMe₂ → [vacancy] + SnF(NMe₂)₃ + 3 HF. Its own record lists a doubt.", "r²SCAN+rVV10": 7.53, "HSE06-D3(BJ)": 7.05, "rev-vdW-DF2": 6.06, "RPBE": 4.58, "ωB97M-V": 7.37}, {"member": "fluorinated α-Al₂O₃(0001), with 10.2 F per nm²", "note": "[surface] + 3 HNMe₂ → [vacancy] + Al(NMe₂)₃ + 3 HF. It starts from a rebuilt surface, 0.97 eV below the prepared one in r²SCAN+rVV10, in which the Al atom has moved 5.5 Å and has 3 F and 3 O as neighbours. Its own record lists a doubt.", "r²SCAN+rVV10": 7.63, "HSE06-D3(BJ)": 7.27, "rev-vdW-DF2": 6.91, "RPBE": 6.25, "ωB97M-V": 7.38}, {"member": "fluorinated α-Al₂O₃(0001), with 15.3 F per nm²", "note": "[surface] + 3 HNMe₂ → [vacancy] + Al(NMe₂)₃ + 3 HF. Its own record lists a doubt.", "r²SCAN+rVV10": 8.03, "HSE06-D3(BJ)": 7.58, "rev-vdW-DF2": 7.03, "RPBE": 5.84, "ωB97M-V": 7.75}, {"member": "fluorinated β-Ga₂O₃(010), with 11.6 F per nm²", "note": "[surface] + 3 HNMe₂ → [vacancy] + Ga(NMe₂)₃ + 3 HF. In r²SCAN+rVV10 the vacancy can heal by 1.2 eV. The whole face can rebuild to a lower form.", "r²SCAN+rVV10": 6.48, "HSE06-D3(BJ)": 5.71, "rev-vdW-DF2": 5.36, "RPBE": 4.1, "ωB97M-V": 6.32}, {"member": "α-AlF₃(01-12) at its fivefold site", "note": "[surface] + 3 HNMe₂ → [vacancy] + Al(NMe₂)₃ + 3 HF. In r²SCAN+rVV10 the vacancy can heal by 0.7 eV.", "r²SCAN+rVV10": 8.87, "HSE06-D3(BJ)": 8.21, "rev-vdW-DF2": 7.78, "RPBE": 6.63, "ωB97M-V": 8.54}, {"member": "α-AlF₃(01-12) at its sixfold site", "note": "[surface] + 3 HNMe₂ → [vacancy] + Al(NMe₂)₃ + 3 HF. In r²SCAN+rVV10 the vacancy can heal by 0.8 eV.", "r²SCAN+rVV10": 8.94, "HSE06-D3(BJ)": 8.28, "rev-vdW-DF2": 7.83, "RPBE": 6.71, "ωB97M-V": 8.6}, {"member": "α-AlF₃(01-12) with one added AlF₃ unit", "note": "[surface] + 3 HNMe₂ → [vacancy] + Al(NMe₂)₃ + 3 HF.", "r²SCAN+rVV10": 6.69, "HSE06-D3(BJ)": 6.17, "rev-vdW-DF2": 5.87, "RPBE": 5.21, "ωB97M-V": 6.4}, {"member": "α-AlF₃(11-20)", "note": "[surface] + 3 HNMe₂ → [vacancy] + Al(NMe₂)₃ + 3 HF. In r²SCAN+rVV10 the vacancy can heal by 0.9 eV.", "r²SCAN+rVV10": 7.46, "HSE06-D3(BJ)": 6.89, "rev-vdW-DF2": 6.54, "RPBE": 5.63, "ωB97M-V": 7.14}, {"member": "β-ZrF₄(-111)", "note": "[surface] + 3 HNMe₂ → [vacancy] + ZrF(NMe₂)₃ + 3 HF.", "r²SCAN+rVV10": 6.29, "HSE06-D3(BJ)": 5.77, "rev-vdW-DF2": 5.43, "RPBE": 4.37, "ωB97M-V": 6.32}, {"member": "β-ZrF₄(100)", "note": "[surface] + 3 HNMe₂ → [vacancy] + ZrF(NMe₂)₃ + 3 HF.", "r²SCAN+rVV10": 6.99, "HSE06-D3(BJ)": 6.45, "rev-vdW-DF2": 5.97, "RPBE": 4.49, "ωB97M-V": 7.07}, {"member": "β-ZrF₄(100) with one added ZrF₄ unit", "note": "[surface] + 3 HNMe₂ → [vacancy] + ZrF(NMe₂)₃ + 3 HF. It starts from a rebuilt surface, 0.06 eV below the prepared one in r²SCAN+rVV10, in which the Zr atom has 6 F as neighbours. HSE06-D3(BJ), rev-vdW-DF2 and above all RPBE put the prepared surface below the rebuilt one, which shifts their values wherever only one side is rebuilt.", "r²SCAN+rVV10": 5.64, "HSE06-D3(BJ)": 4.89, "rev-vdW-DF2": 4.61, "ωB97M-V": 5.7}]}, {"quantity": "the energy of the whole removal from the bulk crystal, in eV", "methods_and_checks": ["A model of a step in thermal atomic layer etching. Materials and reagents are varied systematically, so this pair needn't be a known or workable etch. Each value is the energy of its equation's right side less the left, so a large positive one is a very unfavourable step. What isn't in square brackets is a gas. Each gas is the one written molecule, though some would condense or form dimers, as those of Al and Ga do strongly. Plane-wave PAW DFT, with no zero-point terms. Learned potentials proposed the structures, r²SCAN+rVV10 converged them, and any other method is a single point on those. RPBE has no dispersion term, so can put a state that dispersion binds, as it does a large adsorbed molecule, far too high. This sort missed our check against the temperatures at which chlorosilanes and TiCl₄ begin to etch fluoride powders, which tests only an order. Over 17 cases, the energy of an atom's whole removal from one flat face in r²SCAN+rVV10 put 28 of 38 like pairs (74%) in the measured order, where the mark was 75% and chance gives 50%. Those cases rest on seven slabs, and no other ligand or sort of surface was tested. With two or more ligands on the atom, one search alone can miss a far lower form. "], "members": [{"member": "GaF₃(01-12) at its fivefold site", "note": "[Ga's share of the crystal] + 3 HNMe₂ → Ga(NMe₂)₃ + 3 HF. It doesn't depend on the face.", "r²SCAN+rVV10": 4.43, "HSE06-D3(BJ)": 3.89, "rev-vdW-DF2": 3.59, "RPBE": 3.03, "ωB97M-V": 4.17}, {"member": "GaF₃(01-12) at its sixfold site", "note": "[Ga's share of the crystal] + 3 HNMe₂ → Ga(NMe₂)₃ + 3 HF. It doesn't depend on the face.", "r²SCAN+rVV10": 4.43, "HSE06-D3(BJ)": 3.89, "rev-vdW-DF2": 3.59, "RPBE": 3.03, "ωB97M-V": 4.17}, {"member": "GaF₃(01-12) with one added GaF₃ unit", "note": "[Ga's share of the crystal] + 3 HNMe₂ → Ga(NMe₂)₃ + 3 HF. It doesn't depend on the face.", "r²SCAN+rVV10": 4.43, "HSE06-D3(BJ)": 3.89, "rev-vdW-DF2": 3.59, "RPBE": 3.03, "ωB97M-V": 4.17}, {"member": "HfF₄(-111)", "note": "[Hf's share of the crystal] + 3 HNMe₂ → HfF(NMe₂)₃ + 3 HF. It doesn't depend on the face.", "r²SCAN+rVV10": 6.17, "HSE06-D3(BJ)": 5.65, "rev-vdW-DF2": 5.28, "RPBE": 4.24, "ωB97M-V": 6.2}, {"member": "HfF₄(100)", "note": "[Hf's share of the crystal] + 3 HNMe₂ → HfF(NMe₂)₃ + 3 HF. It doesn't depend on the face.", "r²SCAN+rVV10": 6.17, "HSE06-D3(BJ)": 5.65, "rev-vdW-DF2": 5.28, "RPBE": 4.24, "ωB97M-V": 6.2}, {"member": "HfF₄(100) with one added HfF₄ unit", "note": "[Hf's share of the crystal] + 3 HNMe₂ → HfF(NMe₂)₃ + 3 HF. It doesn't depend on the face.", "r²SCAN+rVV10": 6.17, "HSE06-D3(BJ)": 5.65, "rev-vdW-DF2": 5.28, "RPBE": 4.24, "ωB97M-V": 6.2}, {"member": "InF₃(01-12)", "note": "[In's share of the crystal] + 3 HNMe₂ → In(NMe₂)₃ + 3 HF. It doesn't depend on the face.", "r²SCAN+rVV10": 5.47, "HSE06-D3(BJ)": 4.93, "rev-vdW-DF2": 4.55, "RPBE": 4.07, "ωB97M-V": 5.25}, {"member": "LaF₃(0001)", "note": "[La's share of the crystal] + 3 HNMe₂ → La(NMe₂)₃ + 3 HF. It doesn't depend on the face.", "r²SCAN+rVV10": 9.14, "HSE06-D3(BJ)": 8.76, "rev-vdW-DF2": 8.38, "RPBE": 7.15, "ωB97M-V": 9.37}, {"member": "ScF₃(100) at its fivefold site", "note": "[Sc's share of the crystal] + 3 HNMe₂ → Sc(NMe₂)₃ + 3 HF. It doesn't depend on the face. Its own record lists a doubt.", "r²SCAN+rVV10": 7.86, "HSE06-D3(BJ)": 7.62, "rev-vdW-DF2": 7.22, "RPBE": 6.75, "ωB97M-V": 7.92}, {"member": "ScF₃(100) at its sixfold site", "note": "[Sc's share of the crystal] + 3 HNMe₂ → Sc(NMe₂)₃ + 3 HF. It doesn't depend on the face. Its own record lists a doubt.", "r²SCAN+rVV10": 7.86, "HSE06-D3(BJ)": 7.62, "rev-vdW-DF2": 7.22, "RPBE": 6.75, "ωB97M-V": 7.92}, {"member": "SnF₄(001)", "note": "[Sn's share of the crystal] + 3 HNMe₂ → SnF(NMe₂)₃ + 3 HF. It doesn't depend on the face.", "r²SCAN+rVV10": 3.7, "HSE06-D3(BJ)": 3.06, "rev-vdW-DF2": 2.84, "RPBE": 2.21, "ωB97M-V": 3.35}, {"member": "YF₃(010)", "note": "[Y's share of the crystal] + 3 HNMe₂ → Y(NMe₂)₃ + 3 HF. It doesn't depend on the face.", "r²SCAN+rVV10": 9.18, "HSE06-D3(BJ)": 8.69, "rev-vdW-DF2": 8.36, "RPBE": 7.2, "ωB97M-V": 9.25}, {"member": "α-AlF₃(01-12) at its fivefold site", "note": "[Al's share of the crystal] + 3 HNMe₂ → Al(NMe₂)₃ + 3 HF. It doesn't depend on the face.", "r²SCAN+rVV10": 6.61, "HSE06-D3(BJ)": 6.12, "rev-vdW-DF2": 5.85, "RPBE": 5.2, "ωB97M-V": 6.34}, {"member": "α-AlF₃(01-12) at its sixfold site", "note": "[Al's share of the crystal] + 3 HNMe₂ → Al(NMe₂)₃ + 3 HF. It doesn't depend on the face.", "r²SCAN+rVV10": 6.61, "HSE06-D3(BJ)": 6.12, "rev-vdW-DF2": 5.85, "RPBE": 5.2, "ωB97M-V": 6.34}, {"member": "α-AlF₃(01-12) with one added AlF₃ unit", "note": "[Al's share of the crystal] + 3 HNMe₂ → Al(NMe₂)₃ + 3 HF. It doesn't depend on the face.", "r²SCAN+rVV10": 6.61, "HSE06-D3(BJ)": 6.12, "rev-vdW-DF2": 5.85, "RPBE": 5.2, "ωB97M-V": 6.34}, {"member": "α-AlF₃(11-20)", "note": "[Al's share of the crystal] + 3 HNMe₂ → Al(NMe₂)₃ + 3 HF. It doesn't depend on the face.", "r²SCAN+rVV10": 6.61, "HSE06-D3(BJ)": 6.12, "rev-vdW-DF2": 5.85, "RPBE": 5.2, "ωB97M-V": 6.34}, {"member": "β-ZrF₄(-111)", "note": "[Zr's share of the crystal] + 3 HNMe₂ → ZrF(NMe₂)₃ + 3 HF. It doesn't depend on the face.", "r²SCAN+rVV10": 6.14, "HSE06-D3(BJ)": 5.64, "rev-vdW-DF2": 5.29, "RPBE": 4.22, "ωB97M-V": 6.2}, {"member": "β-ZrF₄(100)", "note": "[Zr's share of the crystal] + 3 HNMe₂ → ZrF(NMe₂)₃ + 3 HF. It doesn't depend on the face.", "r²SCAN+rVV10": 6.14, "HSE06-D3(BJ)": 5.64, "rev-vdW-DF2": 5.29, "RPBE": 4.22, "ωB97M-V": 6.2}, {"member": "β-ZrF₄(100) with one added ZrF₄ unit", "note": "[Zr's share of the crystal] + 3 HNMe₂ → ZrF(NMe₂)₃ + 3 HF. It doesn't depend on the face.", "r²SCAN+rVV10": 6.14, "HSE06-D3(BJ)": 5.64, "rev-vdW-DF2": 5.29, "RPBE": 4.22, "ωB97M-V": 6.2}], "agreement": {"margin": 0.03, "all methods but RPBE": {"on_each_member's_sign": {"agree": 19, "disagree": 0}, "on_each_pair's_order": {"agree": 145, "disagree": 1, "too_close_to_tell": 25}}, "all methods": {"on_each_member's_sign": {"agree": 19, "disagree": 0}, "on_each_pair's_order": {"agree": 145, "disagree": 1, "too_close_to_tell": 25}}, "HSE06-D3(BJ) against r²SCAN+rVV10": {"on_each_member's_sign": {"agree": 19, "disagree": 0}, "on_each_pair's_order": {"agree": 145, "disagree": 1, "too_close_to_tell": 25}, "mean_difference": -0.483, "mean_absolute_difference_as_percent_of_the_mean_size": 7.6, "mean_absolute_difference_in_changes_between_members_as_percent_of_their_mean_size": 5.6}, "rev-vdW-DF2 against r²SCAN+rVV10": {"on_each_member's_sign": {"agree": 19, "disagree": 0}, "on_each_pair's_order": {"agree": 145, "disagree": 0, "too_close_to_tell": 26}, "mean_difference": -0.812, "mean_absolute_difference_as_percent_of_the_mean_size": 12.9, "mean_absolute_difference_in_changes_between_members_as_percent_of_their_mean_size": 5.2}, "ωB97M-V against r²SCAN+rVV10": {"on_each_member's_sign": {"agree": 19, "disagree": 0}, "on_each_pair's_order": {"agree": 145, "disagree": 1, "too_close_to_tell": 25}, "mean_difference": -0.0916, "mean_absolute_difference_as_percent_of_the_mean_size": 2.6, "mean_absolute_difference_in_changes_between_members_as_percent_of_their_mean_size": 12.0}, "RPBE against r²SCAN+rVV10": {"on_each_member's_sign": {"agree": 19, "disagree": 0}, "on_each_pair's_order": {"agree": 146, "disagree": 0, "too_close_to_tell": 25}, "mean_difference": -1.6, "mean_absolute_difference_as_percent_of_the_mean_size": 25.4, "mean_absolute_difference_in_changes_between_members_as_percent_of_their_mean_size": 20.6}}}, {"quantity": "the energy to take up the last ligand from another reagent, in eV", "methods_and_checks": ["A model of a step in thermal atomic layer etching. Materials and reagents are varied systematically, so this pair needn't be a known or workable etch. Each value is the energy of its equation's right side less the left, so a large positive one is a very unfavourable step. What isn't in square brackets is a gas. Each gas is the one written molecule, though some would condense or form dimers, as those of Al and Ga do strongly. Plane-wave PAW DFT, with no zero-point terms. Learned potentials proposed the structures, r²SCAN+rVV10 converged them, and any other method is a single point on those. RPBE has no dispersion term, so can put a state that dispersion binds, as it does a large adsorbed molecule, far too high. This sort missed our check against the temperatures at which chlorosilanes and TiCl₄ begin to etch fluoride powders, which tests only an order. Over 17 cases, the energy of an atom's whole removal from one flat face in r²SCAN+rVV10 put 28 of 38 like pairs (74%) in the measured order, where the mark was 75% and chance gives 50%. Those cases rest on seven slabs, and no other ligand or sort of surface was tested. With two or more ligands on the atom, one search alone can miss a far lower form. "], "members": [{"member": "GaF₃(01-12) at its fivefold site", "note": "[Ga with 2 NMe₂] + Ga(NMe₂)₃ → [Ga with 3 NMe₂] + GaF(NMe₂)₂. With 2 NMe₂, the Ga atom has moved 3.9 Å from its site, and is already partly removed. With 3 NMe₂, the Ga atom has moved 3.8 Å from its site, and is already partly removed. By a learned potential, the surface with 2 NMe₂ on its Ga atom and 2 F fewer is metastable by about 2.4 eV.", "r²SCAN+rVV10": -0.4, "HSE06-D3(BJ)": -0.39, "rev-vdW-DF2": -0.41, "RPBE": 0.2, "ωB97M-V": -0.47}, {"member": "GaF₃(01-12) at its sixfold site", "note": "[Ga with 2 NMe₂] + Ga(NMe₂)₃ → [Ga with 3 NMe₂] + GaF(NMe₂)₂. With 2 NMe₂, the Ga atom has moved 3.2 Å from its site, and is already partly removed. With 3 NMe₂, the Ga atom has moved 3.3 Å from its site, and is already partly removed. By a learned potential, the surface with 2 NMe₂ on its Ga atom and 2 F fewer is metastable by about 1.8 eV.", "r²SCAN+rVV10": -0.44, "HSE06-D3(BJ)": -0.39, "rev-vdW-DF2": -0.38, "RPBE": 0.38, "ωB97M-V": -0.46}, {"member": "GaF₃(01-12) with one added GaF₃ unit", "note": "[Ga with 2 NMe₂] + Ga(NMe₂)₃ → [Ga with 3 NMe₂] + GaF(NMe₂)₂. By a learned potential, the surface with 2 NMe₂ on its Ga atom and 2 F fewer is metastable by about 0.4 eV.", "r²SCAN+rVV10": 0.22, "HSE06-D3(BJ)": 0.15, "rev-vdW-DF2": 0.15, "RPBE": 0.3}, {"member": "GaN(0001), with three F for every four top Ga atoms", "note": "[Ga with 2 NMe₂] + Ga(NMe₂)₃ → [Ga with 3 NMe₂] + GaF(NMe₂)₂. With 2 NMe₂, 6 of the surface's own F have gone to new sites, and that state's energy includes this, on which the methods can differ much. With 3 NMe₂, the Ga atom has moved 4.2 Å from its site, and is already partly removed, with no bond left to the N of the crystal. By a learned potential, the surface with 3 NMe₂ on its Ga atom and 3 F fewer is metastable by about 2.8 eV. Its own record lists a doubt.", "r²SCAN+rVV10": 1.11, "HSE06-D3(BJ)": 0.88, "rev-vdW-DF2": 1.17, "RPBE": 1.54, "ωB97M-V": 0.93}, {"member": "HfF₄(-111)", "note": "[Hf with 2 NMe₂] + Ga(NMe₂)₃ → [Hf with 3 NMe₂] + GaF(NMe₂)₂. By a learned potential, the surface with 3 NMe₂ on its Hf atom and 3 F fewer is metastable by about 0.6 eV. This slab ends otherwise than ZrF₄'s of the same face, with two terminal F on the site for one, so their difference isn't the element's.", "r²SCAN+rVV10": 0.38, "HSE06-D3(BJ)": 0.45, "rev-vdW-DF2": 0.46, "RPBE": 1.17, "ωB97M-V": 0.38}, {"member": "HfF₄(100)", "note": "[Hf with 2 NMe₂] + Ga(NMe₂)₃ → [Hf with 3 NMe₂] + GaF(NMe₂)₂. With 3 NMe₂, the Hf atom has moved 2.7 Å from its site, and is already partly removed. By a learned potential, the surface with 3 NMe₂ on its Hf atom and 3 F fewer is metastable by about 0.6 eV.", "HSE06-D3(BJ)": 0.91, "rev-vdW-DF2": 0.78, "RPBE": 0.49, "ωB97M-V": 1.06}, {"member": "HfF₄(100) with one added HfF₄ unit", "note": "[Hf with 2 NMe₂] + Ga(NMe₂)₃ → [Hf with 3 NMe₂] + GaF(NMe₂)₂. It starts from a rebuilt surface, 0.09 eV below the prepared one in r²SCAN+rVV10, in which the Hf atom has 6 F as neighbours. HSE06-D3(BJ), rev-vdW-DF2 and above all RPBE put the prepared surface below the rebuilt one, which shifts their values wherever only one side is rebuilt. With 2 NMe₂, the Hf atom has moved 2.1 Å from its place in the rebuilt surface. With 3 NMe₂, the Hf atom has moved 2.3 Å from its place in the rebuilt surface, and is already partly removed.", "r²SCAN+rVV10": 0.32, "HSE06-D3(BJ)": 0.29, "rev-vdW-DF2": 0.34, "ωB97M-V": 0.31}, {"member": "InF₃(01-12)", "note": "[In with 2 NMe₂] + Ga(NMe₂)₃ → [In with 3 NMe₂] + GaF(NMe₂)₂. With 3 NMe₂, the In atom has moved 2.3 Å from its site, and is already partly removed. By a learned potential, the surface with 3 NMe₂ on its In atom and 3 F fewer is metastable by about 1.0 eV.", "HSE06-D3(BJ)": 0.22, "rev-vdW-DF2": -0.09, "RPBE": 0.01, "ωB97M-V": 0.17}, {"member": "LaF₃(0001)", "note": "[La with 2 NMe₂] + Ga(NMe₂)₃ → [La with 3 NMe₂] + GaF(NMe₂)₂. By a learned potential, the surface with 2 NMe₂ on its La atom and 2 F fewer is metastable by about 0.5 eV.", "r²SCAN+rVV10": 1.44, "HSE06-D3(BJ)": 1.37, "rev-vdW-DF2": 1.46, "RPBE": 2.0}, {"member": "ScF₃(100) at its fivefold site", "note": "[Sc with 2 NMe₂] + Ga(NMe₂)₃ → [Sc with 3 NMe₂] + GaF(NMe₂)₂. With 3 NMe₂, the Sc atom has moved 3.3 Å from its site, and is already partly removed. By a learned potential, the surface with 2 NMe₂ on its Sc atom and 2 F fewer is metastable by about 0.5 eV. Its own record lists a doubt.", "r²SCAN+rVV10": 0.87, "HSE06-D3(BJ)": 0.99, "rev-vdW-DF2": 0.79, "RPBE": 0.92, "ωB97M-V": 0.98}, {"member": "ScF₃(100) at its sixfold site", "note": "[Sc with 2 NMe₂] + Ga(NMe₂)₃ → [Sc with 3 NMe₂] + GaF(NMe₂)₂. With 3 NMe₂, the Sc atom has moved 3.1 Å from its site, and is already partly removed. By a learned potential, the surface with 3 NMe₂ on its Sc atom and 3 F fewer is metastable by about 0.8 eV. Its own record lists a doubt.", "r²SCAN+rVV10": 1.31, "HSE06-D3(BJ)": 1.35, "rev-vdW-DF2": 1.23, "RPBE": 1.53, "ωB97M-V": 1.52}, {"member": "SnF₄(001)", "note": "[Sn with 2 NMe₂] + Ga(NMe₂)₃ → [Sn with 3 NMe₂] + GaF(NMe₂)₂. With 3 NMe₂, the Sn atom has moved 2.1 Å from its site, and is already partly removed. By a learned potential, the surface with 3 NMe₂ on its Sn atom and 3 F fewer is metastable by about 1.9 eV.", "r²SCAN+rVV10": 0.26, "HSE06-D3(BJ)": 0.27, "rev-vdW-DF2": -0.26, "RPBE": -0.45}, {"member": "YF₃(010)", "note": "[Y with 2 NMe₂] + Ga(NMe₂)₃ → [Y with 3 NMe₂] + GaF(NMe₂)₂. By a learned potential, the surface with 3 NMe₂ on its Y atom and 3 F fewer is metastable by about 1.9 eV.", "r²SCAN+rVV10": 2.66, "HSE06-D3(BJ)": 2.63, "rev-vdW-DF2": 2.6, "RPBE": 2.92, "ωB97M-V": 2.75}, {"member": "amorphous AlF₃", "note": "[Al with 2 NMe₂] + Ga(NMe₂)₃ → [Al with 3 NMe₂] + GaF(NMe₂)₂. With 2 NMe₂, 1 of the surface's own F has gone to a new site, and that state's energy includes this, on which the methods can differ much. With 3 NMe₂, 1 of the surface's own F has gone to a new site, and that state's energy includes this, on which the methods can differ much. Its own record lists a doubt.", "r²SCAN+rVV10": 0.85, "HSE06-D3(BJ)": 0.74, "rev-vdW-DF2": 0.65, "RPBE": 0.46, "ωB97M-V": 0.78}, {"member": "amorphous AlOF", "note": "[Al with 2 NMe₂] + Ga(NMe₂)₃ → [Al with 3 NMe₂] + GaF(NMe₂)₂. It starts from a rebuilt surface, 0.21 eV below the prepared one in r²SCAN+rVV10, in which the Al atom has 4 F and 2 O as neighbours. An O and an F have also traded sites about 5 Å from that atom, which gives 0.05 eV of that gain. With 2 NMe₂, 1 of the surface's own O has changed site. That state's energy includes this, on which the methods can differ much. With 3 NMe₂, 1 of the surface's own O has changed site. That state's energy includes this, on which the methods can differ much. With 3 NMe₂, the Al atom has moved 4.8 Å from its place in the rebuilt surface, and is already partly removed. By a learned potential, the surface with 3 NMe₂ on its Al atom and 3 F fewer is metastable by about 1.9 eV. Its own record lists a doubt.", "r²SCAN+rVV10": 2.19, "HSE06-D3(BJ)": 2.04, "rev-vdW-DF2": 2.15, "RPBE": 1.85, "ωB97M-V": 2.2}, {"member": "amorphous Al₂O₃ with 7.2 F per nm²", "note": "[Al with 2 NMe₂] + Ga(NMe₂)₃ → [Al with 3 NMe₂] + GaF(NMe₂)₂. With 2 NMe₂, the Al atom has moved 2.9 Å from its site. With 3 NMe₂, 1 of the surface's own O has changed site. That state's energy includes this, on which the methods can differ much. With 3 NMe₂, the Al atom has moved 4.3 Å from its site, and is already partly removed. The whole face can rebuild to a lower form. Its own record lists a doubt.", "r²SCAN+rVV10": 0.99, "HSE06-D3(BJ)": 0.9, "rev-vdW-DF2": 1.04, "RPBE": 1.43, "ωB97M-V": 0.98}, {"member": "amorphous HfF₄", "note": "[Hf with 2 NMe₂] + Ga(NMe₂)₃ → [Hf with 3 NMe₂] + GaF(NMe₂)₂. By a learned potential, the surface with 3 NMe₂ on its Hf atom and 3 F fewer is metastable by about 0.5 eV. Its own record lists a doubt.", "r²SCAN+rVV10": 0.66, "HSE06-D3(BJ)": 0.72, "rev-vdW-DF2": 0.72, "RPBE": 1.38, "ωB97M-V": 0.71}, {"member": "amorphous HfOF₂", "note": "[Hf with 2 NMe₂] + Ga(NMe₂)₃ → [Hf with 3 NMe₂] + GaF(NMe₂)₂. It starts from a rebuilt surface, 0.24 eV below the prepared one in r²SCAN+rVV10, in which the Hf atom has moved 2.1 Å and has 6 F and 1 O as neighbours. With 2 NMe₂, 1 of the surface's own F has gone to a new site, and that state's energy includes this, on which the methods can differ much. With 3 NMe₂, 1 of the surface's own F has gone to a new site, and that state's energy includes this, on which the methods can differ much. Its own record lists a doubt.", "HSE06-D3(BJ)": 0.53, "rev-vdW-DF2": 0.57, "RPBE": 0.82, "ωB97M-V": 0.57}, {"member": "amorphous HfO₂ with 6.7 F per nm²", "note": "[Hf with 2 NMe₂] + Ga(NMe₂)₃ → [Hf with 3 NMe₂] + GaF(NMe₂)₂. It starts from a rebuilt surface, 0.21 eV below the prepared one in r²SCAN+rVV10, in which the Hf atom has 5 F and 1 O as neighbours. An O and an F beside that atom have traded sites. The whole face can rebuild to a lower form. Its own record lists a doubt.", "r²SCAN+rVV10": 0.74, "HSE06-D3(BJ)": 0.67, "rev-vdW-DF2": 0.69, "RPBE": 0.88, "ωB97M-V": 0.71}, {"member": "amorphous ZrF₄", "note": "[Zr with 2 NMe₂] + Ga(NMe₂)₃ → [Zr with 3 NMe₂] + GaF(NMe₂)₂. With 3 NMe₂, the Zr atom has moved 2.7 Å from its site. By a learned potential, the surface with 3 NMe₂ on its Zr atom and 3 F fewer is metastable by about 0.8 eV. Its own record lists a doubt.", "r²SCAN+rVV10": 0.57, "HSE06-D3(BJ)": 0.48, "rev-vdW-DF2": 0.45, "RPBE": 0.41, "ωB97M-V": 0.6}, {"member": "fluorinated anatase TiO₂(101), with 10.3 F per nm²", "note": "[Ti with 2 NMe₂] + Ga(NMe₂)₃ → [Ti with 3 NMe₂] + GaF(NMe₂)₂. With 3 NMe₂, 1 of the surface's own O has changed site. That state's energy includes this, on which the methods can differ much. With 3 NMe₂, the Ti atom has moved 2.7 Å from its site, and is already partly removed. By a learned potential, the surface with 3 NMe₂ on its Ti atom and 3 F fewer is metastable by about 0.7 eV.", "r²SCAN+rVV10": 0.97, "HSE06-D3(BJ)": 0.99, "rev-vdW-DF2": 0.71, "RPBE": 0.25}, {"member": "fluorinated bixbyite In₂O₃(111), with 3.4 F per nm²", "note": "[In with 2 NMe₂] + Ga(NMe₂)₃ → [In with 3 NMe₂] + GaF(NMe₂)₂. By a learned potential, the surface with 2 NMe₂ on its In atom and 2 F fewer is metastable by about 0.9 eV.", "r²SCAN+rVV10": 0.7, "HSE06-D3(BJ)": 0.64, "rev-vdW-DF2": 0.66, "RPBE": 1.2, "ωB97M-V": 0.7}, {"member": "fluorinated bixbyite Y₂O₃(111), with 3.1 F per nm²", "note": "[Y with 2 NMe₂] + Ga(NMe₂)₃ → [Y with 3 NMe₂] + GaF(NMe₂)₂. By a learned potential, the surface with 3 NMe₂ on its Y atom and 3 F fewer is metastable by about 1.3 eV.", "r²SCAN+rVV10": 1.59, "HSE06-D3(BJ)": 1.58, "rev-vdW-DF2": 1.62, "RPBE": 2.2, "ωB97M-V": 1.57}, {"member": "fluorinated monoclinic HfO₂(-111), with 18.3 F per nm²", "note": "[Hf with 2 NMe₂] + Ga(NMe₂)₃ → [Hf with 3 NMe₂] + GaF(NMe₂)₂. It starts from a rebuilt surface, 1.19 eV below the prepared one in r²SCAN+rVV10, in which the Hf atom has already come out onto the surface, 6.3 Å from its site, and has 6 F as neighbours. An O and an F have also traded sites 8 Å from that atom, which gives 0.2 eV of that gain. With 2 NMe₂, 1 of the surface's own O has changed site. That state's energy includes this, on which the methods can differ much. With 2 NMe₂, the Hf atom has sunk back towards the slab, which undoes part of the rebuilding. With 3 NMe₂, 1 of the surface's own O has changed site. That state's energy includes this, on which the methods can differ much. With 3 NMe₂, the Hf atom has moved 6.2 Å from its place in the rebuilt surface. The whole face can rebuild to a lower form. Its own record lists a doubt.", "r²SCAN+rVV10": 0.42, "HSE06-D3(BJ)": 0.46, "rev-vdW-DF2": 0.42, "ωB97M-V": 0.34}, {"member": "fluorinated monoclinic ZrO₂(-111), with 18.0 F per nm²", "note": "[Zr with 2 NMe₂] + Ga(NMe₂)₃ → [Zr with 3 NMe₂] + GaF(NMe₂)₂. It starts from a rebuilt surface, 0.85 eV below the prepared one in r²SCAN+rVV10, in which the Zr atom has already come out onto the surface, 6.4 Å from its site, and has 6 F as neighbours. An O and an F have also traded sites 8 Å from that atom, which gives 0.2 eV of that gain. With 2 NMe₂, 1 of the surface's own O has changed site. That state's energy includes this, on which the methods can differ much. With 2 NMe₂, the Zr atom has sunk back towards the slab, which undoes part of the rebuilding. With 3 NMe₂, 1 of the surface's own O has changed site. That state's energy includes this, on which the methods can differ much. With 3 NMe₂, the Zr atom has moved 6.3 Å from its place in the rebuilt surface. The whole face can rebuild to a lower form. Its own record lists a doubt.", "r²SCAN+rVV10": 0.42, "HSE06-D3(BJ)": 0.55, "rev-vdW-DF2": 0.42, "ωB97M-V": 0.4}, {"member": "fluorinated rutile SnO₂(110), with 9.3 F per nm²", "note": "One of its states wasn't found as a sound minimum, though it may have one."}, {"member": "fluorinated α-Al₂O₃(0001), with 10.2 F per nm²", "note": "[Al with 2 NMe₂] + Ga(NMe₂)₃ → [Al with 3 NMe₂] + GaF(NMe₂)₂. It starts from a rebuilt surface, 0.97 eV below the prepared one in r²SCAN+rVV10, in which the Al atom has moved 5.5 Å and has 3 F and 3 O as neighbours. By a learned potential, the surface with 3 NMe₂ on its Al atom and 3 F fewer is metastable by about 0.3 eV. Its own record lists a doubt.", "r²SCAN+rVV10": 0.93, "HSE06-D3(BJ)": 0.87, "RPBE": 1.42, "ωB97M-V": 0.8}, {"member": "fluorinated α-Al₂O₃(0001), with 15.3 F per nm²", "note": "[Al with 2 NMe₂] + Ga(NMe₂)₃ → [Al with 3 NMe₂] + GaF(NMe₂)₂. With 2 NMe₂, 1 of the surface's own O has changed site. That state's energy includes this, on which the methods can differ much. With 2 NMe₂, the Al atom has moved 2.7 Å from its site, and is already partly removed. With 3 NMe₂, the Al atom has moved 3.7 Å from its site, and is already partly removed. By a learned potential, the surface with 2 NMe₂ on its Al atom and 2 F fewer is metastable by about 0.4 eV. Its own record lists a doubt.", "HSE06-D3(BJ)": 1.26, "rev-vdW-DF2": 1.27, "RPBE": 1.3, "ωB97M-V": 1.39}, {"member": "fluorinated β-Ga₂O₃(010), with 11.6 F per nm²", "note": "[Ga with 2 NMe₂] + Ga(NMe₂)₃ → [Ga with 3 NMe₂] + GaF(NMe₂)₂. With 3 NMe₂, the Ga atom has moved 4.5 Å from its site, and is already partly removed. By a learned potential, the surface with 2 NMe₂ on its Ga atom and 2 F fewer is metastable by about 0.2 eV. The whole face can rebuild to a lower form.", "HSE06-D3(BJ)": -0.14, "rev-vdW-DF2": -0.01, "RPBE": -0.43}, {"member": "α-AlF₃(01-12) at its fivefold site", "note": "[Al with 2 NMe₂] + Ga(NMe₂)₃ → [Al with 3 NMe₂] + GaF(NMe₂)₂. With 3 NMe₂, the Al atom has moved 3.5 Å from its site, and is already partly removed. By a learned potential, the surface with 2 NMe₂ on its Al atom and 2 F fewer is metastable by about 2.0 eV.", "r²SCAN+rVV10": 0.84, "HSE06-D3(BJ)": 0.57, "ωB97M-V": 0.75}, {"member": "α-AlF₃(01-12) at its sixfold site", "note": "[Al with 2 NMe₂] + Ga(NMe₂)₃ → [Al with 3 NMe₂] + GaF(NMe₂)₂. With 3 NMe₂, the Al atom has moved 3.2 Å from its site, and is already partly removed. By a learned potential, the surface with 2 NMe₂ on its Al atom and 2 F fewer is metastable by about 1.3 eV.", "HSE06-D3(BJ)": 0.32, "rev-vdW-DF2": 0.26, "RPBE": -0.21, "ωB97M-V": 0.47}, {"member": "α-AlF₃(01-12) with one added AlF₃ unit", "note": "[Al with 2 NMe₂] + Ga(NMe₂)₃ → [Al with 3 NMe₂] + GaF(NMe₂)₂. With 2 NMe₂, the Al atom has moved 3.5 Å from its site. With 3 NMe₂, the Al atom has moved 3.4 Å from its site.", "r²SCAN+rVV10": 0.72, "HSE06-D3(BJ)": 0.65, "rev-vdW-DF2": 0.65, "RPBE": 0.79, "ωB97M-V": 0.65}, {"member": "α-AlF₃(11-20)", "note": "[Al with 2 NMe₂] + Ga(NMe₂)₃ → [Al with 3 NMe₂] + GaF(NMe₂)₂. By a learned potential, the surface with 3 NMe₂ on its Al atom and 3 F fewer is metastable by about 1.1 eV.", "r²SCAN+rVV10": 1.56, "HSE06-D3(BJ)": 1.41, "rev-vdW-DF2": 1.44, "RPBE": 1.5, "ωB97M-V": 1.49}, {"member": "β-ZrF₄(-111)", "note": "[Zr with 2 NMe₂] + Ga(NMe₂)₃ → [Zr with 3 NMe₂] + GaF(NMe₂)₂. With 3 NMe₂, the Zr atom has moved 2.7 Å from its site, and is already partly removed. By a learned potential, the surface with 3 NMe₂ on its Zr atom and 3 F fewer is metastable by about 0.8 eV.", "r²SCAN+rVV10": 0.7, "HSE06-D3(BJ)": 0.53, "ωB97M-V": 0.81}, {"member": "β-ZrF₄(100)", "note": "[Zr with 2 NMe₂] + Ga(NMe₂)₃ → [Zr with 3 NMe₂] + GaF(NMe₂)₂. With 3 NMe₂, the Zr atom has moved 2.7 Å from its site, and is already partly removed. By a learned potential, the surface with 2 NMe₂ on its Zr atom and 2 F fewer is metastable by about 0.3 eV.", "r²SCAN+rVV10": 1.1, "HSE06-D3(BJ)": 0.97, "rev-vdW-DF2": 0.81, "RPBE": 0.5, "ωB97M-V": 1.13}, {"member": "β-ZrF₄(100) with one added ZrF₄ unit", "note": "[Zr with 2 NMe₂] + Ga(NMe₂)₃ → [Zr with 3 NMe₂] + GaF(NMe₂)₂. It starts from a rebuilt surface, 0.06 eV below the prepared one in r²SCAN+rVV10, in which the Zr atom has 6 F as neighbours. HSE06-D3(BJ), rev-vdW-DF2 and above all RPBE put the prepared surface below the rebuilt one, which shifts their values wherever only one side is rebuilt. With 2 NMe₂, the Zr atom has moved 2.1 Å from its place in the rebuilt surface. With 3 NMe₂, the Zr atom has moved 2.3 Å from its place in the rebuilt surface, and is already partly removed.", "r²SCAN+rVV10": 0.33, "HSE06-D3(BJ)": 0.3, "rev-vdW-DF2": 0.35, "RPBE": 0.55}]}, {"quantity": "the energy of the whole removal from this site by that reagent, in eV", "methods_and_checks": ["A model of a step in thermal atomic layer etching. Materials and reagents are varied systematically, so this pair needn't be a known or workable etch. Each value is the energy of its equation's right side less the left, so a large positive one is a very unfavourable step. What isn't in square brackets is a gas. Each gas is the one written molecule, though some would condense or form dimers, as those of Al and Ga do strongly. Plane-wave PAW DFT, with no zero-point terms. Learned potentials proposed the structures, r²SCAN+rVV10 converged them, and any other method is a single point on those. RPBE has no dispersion term, so can put a state that dispersion binds, as it does a large adsorbed molecule, far too high. This sort missed our check against the temperatures at which chlorosilanes and TiCl₄ begin to etch fluoride powders, which tests only an order. Over 17 cases, the energy of an atom's whole removal from one flat face in r²SCAN+rVV10 put 28 of 38 like pairs (74%) in the measured order, where the mark was 75% and chance gives 50%. Those cases rest on seven slabs, and no other ligand or sort of surface was tested. With two or more ligands on the atom, one search alone can miss a far lower form. "], "members": [{"member": "GaF₃(01-12) at its fivefold site", "note": "[surface] + 2 Ga(NMe₂)₃ → [vacancy] + 3 GaF(NMe₂)₂. In r²SCAN+rVV10 the vacancy can heal by 1.1 eV.", "r²SCAN+rVV10": 4.06, "HSE06-D3(BJ)": 3.54, "rev-vdW-DF2": 3.03, "RPBE": 1.44, "ωB97M-V": 3.87}, {"member": "GaF₃(01-12) at its sixfold site", "note": "[surface] + 2 Ga(NMe₂)₃ → [vacancy] + 3 GaF(NMe₂)₂. In r²SCAN+rVV10 the vacancy can heal by 1.0 eV.", "r²SCAN+rVV10": 3.97, "HSE06-D3(BJ)": 3.42, "rev-vdW-DF2": 2.92, "RPBE": 1.21, "ωB97M-V": 3.71}, {"member": "GaF₃(01-12) with one added GaF₃ unit", "note": "[surface] + 2 Ga(NMe₂)₃ → [vacancy] + 3 GaF(NMe₂)₂.", "r²SCAN+rVV10": 2.3, "HSE06-D3(BJ)": 1.79, "rev-vdW-DF2": 1.45, "RPBE": 0.1, "ωB97M-V": 2.12}, {"member": "HfF₄(-111)", "note": "[surface] + 3 Ga(NMe₂)₃ → [vacancy] + HfF(NMe₂)₃ + 3 GaF(NMe₂)₂. This slab ends otherwise than ZrF₄'s of the same face, with two terminal F on the site for one, so their difference isn't the element's.", "r²SCAN+rVV10": 4.2, "HSE06-D3(BJ)": 4.02, "rev-vdW-DF2": 3.57, "RPBE": 2.19, "ωB97M-V": 4.29}, {"member": "HfF₄(100)", "note": "[surface] + 3 Ga(NMe₂)₃ → [vacancy] + HfF(NMe₂)₃ + 3 GaF(NMe₂)₂.", "r²SCAN+rVV10": 4.89, "HSE06-D3(BJ)": 4.45, "rev-vdW-DF2": 3.92, "RPBE": 1.83, "ωB97M-V": 5.02}, {"member": "HfF₄(100) with one added HfF₄ unit", "note": "[surface] + 3 Ga(NMe₂)₃ → [vacancy] + HfF(NMe₂)₃ + 3 GaF(NMe₂)₂. It starts from a rebuilt surface, 0.09 eV below the prepared one in r²SCAN+rVV10, in which the Hf atom has 6 F as neighbours. HSE06-D3(BJ), rev-vdW-DF2 and above all RPBE put the prepared surface below the rebuilt one, which shifts their values wherever only one side is rebuilt.", "r²SCAN+rVV10": 3.45, "HSE06-D3(BJ)": 2.83, "rev-vdW-DF2": 2.49, "ωB97M-V": 3.6}, {"member": "InF₃(01-12)", "note": "[surface] + 3 Ga(NMe₂)₃ → [vacancy] + In(NMe₂)₃ + 3 GaF(NMe₂)₂.", "r²SCAN+rVV10": 4.46, "HSE06-D3(BJ)": 3.97, "rev-vdW-DF2": 3.39, "RPBE": 1.88, "ωB97M-V": 4.32}, {"member": "LaF₃(0001)", "note": "[surface] + 3 Ga(NMe₂)₃ → [vacancy] + La(NMe₂)₃ + 3 GaF(NMe₂)₂.", "r²SCAN+rVV10": 8.67, "HSE06-D3(BJ)": 8.17, "rev-vdW-DF2": 7.7, "RPBE": 5.08, "ωB97M-V": 9.05}, {"member": "ScF₃(100) at its fivefold site", "note": "[surface] + 3 Ga(NMe₂)₃ → [vacancy] + Sc(NMe₂)₃ + 3 GaF(NMe₂)₂. In r²SCAN+rVV10 the vacancy can heal by 0.5 eV. Its own record lists a doubt.", "r²SCAN+rVV10": 6.93, "HSE06-D3(BJ)": 7.4, "rev-vdW-DF2": 6.65, "RPBE": 6.11, "ωB97M-V": 7.12}, {"member": "ScF₃(100) at its sixfold site", "note": "[surface] + 3 Ga(NMe₂)₃ → [vacancy] + Sc(NMe₂)₃ + 3 GaF(NMe₂)₂. Its own record lists a doubt.", "r²SCAN+rVV10": 6.47, "HSE06-D3(BJ)": 6.95, "rev-vdW-DF2": 6.22, "RPBE": 5.74, "ωB97M-V": 6.63}, {"member": "SnF₄(001)", "note": "[surface] + 3 Ga(NMe₂)₃ → [vacancy] + SnF(NMe₂)₃ + 3 GaF(NMe₂)₂.", "r²SCAN+rVV10": 3.93, "HSE06-D3(BJ)": 3.31, "rev-vdW-DF2": 2.57, "RPBE": 0.65, "ωB97M-V": 3.59}, {"member": "YF₃(010)", "note": "[surface] + 3 Ga(NMe₂)₃ → [vacancy] + Y(NMe₂)₃ + 3 GaF(NMe₂)₂.", "r²SCAN+rVV10": 8.72, "HSE06-D3(BJ)": 8.11, "rev-vdW-DF2": 7.76, "RPBE": 5.36, "ωB97M-V": 8.99}, {"member": "amorphous AlF₃", "note": "[surface] + 3 Ga(NMe₂)₃ → [vacancy] + Al(NMe₂)₃ + 3 GaF(NMe₂)₂. Its own record lists a doubt.", "r²SCAN+rVV10": 5.36, "HSE06-D3(BJ)": 4.86, "rev-vdW-DF2": 4.63, "RPBE": 3.09, "ωB97M-V": 5.19}, {"member": "amorphous AlOF", "note": "[surface] + 3 Ga(NMe₂)₃ → [vacancy] + Al(NMe₂)₃ + 3 GaF(NMe₂)₂. It starts from a rebuilt surface, 0.21 eV below the prepared one in r²SCAN+rVV10, in which the Al atom has 4 F and 2 O as neighbours. An O and an F have also traded sites about 5 Å from that atom, which gives 0.05 eV of that gain. Around the vacancy, 1 of the surface's own O has changed site. That state's energy includes this, on which the methods can differ much. In r²SCAN+rVV10 the vacancy can heal by 0.8 eV. Its own record lists a doubt.", "r²SCAN+rVV10": 6.54, "HSE06-D3(BJ)": 6.17, "rev-vdW-DF2": 5.53, "RPBE": 3.45, "ωB97M-V": 6.4}, {"member": "amorphous Al₂O₃ with 7.2 F per nm²", "note": "[surface] + 3 Ga(NMe₂)₃ → [vacancy] + Al(NMe₂)₃ + 3 GaF(NMe₂)₂. The whole face can rebuild to a lower form. Its own record lists a doubt.", "r²SCAN+rVV10": 4.29, "HSE06-D3(BJ)": 4.14, "rev-vdW-DF2": 3.7, "RPBE": 2.41, "ωB97M-V": 4.14}, {"member": "amorphous HfF₄", "note": "[surface] + 3 Ga(NMe₂)₃ → [vacancy] + HfF(NMe₂)₃ + 3 GaF(NMe₂)₂. Its own record lists a doubt.", "r²SCAN+rVV10": 4.24, "HSE06-D3(BJ)": 3.95, "rev-vdW-DF2": 3.45, "RPBE": 1.74, "ωB97M-V": 4.39}, {"member": "amorphous HfOF₂", "note": "[surface] + 3 Ga(NMe₂)₃ → [vacancy] + HfF(NMe₂)₃ + 3 GaF(NMe₂)₂. It starts from a rebuilt surface, 0.24 eV below the prepared one in r²SCAN+rVV10, in which the Hf atom has moved 2.1 Å and has 6 F and 1 O as neighbours. Its own record lists a doubt.", "r²SCAN+rVV10": 4.43, "HSE06-D3(BJ)": 3.87, "rev-vdW-DF2": 3.48, "ωB97M-V": 4.62}, {"member": "amorphous HfO₂ with 6.7 F per nm²", "note": "[surface] + 3 Ga(NMe₂)₃ → [vacancy] + HfF(NMe₂)₃ + 3 GaF(NMe₂)₂. It starts from a rebuilt surface, 0.21 eV below the prepared one in r²SCAN+rVV10, in which the Hf atom has 5 F and 1 O as neighbours. An O and an F beside that atom have traded sites. Around the vacancy, 1 of the surface's own O has changed site. That state's energy includes this, on which the methods can differ much. The whole face can rebuild to a lower form. Its own record lists a doubt.", "r²SCAN+rVV10": 5.77, "HSE06-D3(BJ)": 5.49, "rev-vdW-DF2": 4.86, "RPBE": 2.99, "ωB97M-V": 6.0}, {"member": "amorphous ZrF₄", "note": "[surface] + 3 Ga(NMe₂)₃ → [vacancy] + ZrF(NMe₂)₃ + 3 GaF(NMe₂)₂. Its own record lists a doubt.", "r²SCAN+rVV10": 4.31, "HSE06-D3(BJ)": 4.04, "rev-vdW-DF2": 3.72, "ωB97M-V": 4.46}, {"member": "fluorinated anatase TiO₂(101), with 10.3 F per nm²", "note": "[surface] + 3 Ga(NMe₂)₃ → [vacancy] + TiF(NMe₂)₃ + 3 GaF(NMe₂)₂. Around the vacancy, 1 of the surface's own O has changed site. That state's energy includes this, on which the methods can differ much.", "r²SCAN+rVV10": 4.17, "HSE06-D3(BJ)": 4.15, "rev-vdW-DF2": 3.42, "RPBE": 1.58, "ωB97M-V": 4.25}, {"member": "fluorinated bixbyite In₂O₃(111), with 3.4 F per nm²", "note": "[surface] + 3 Ga(NMe₂)₃ → [vacancy] + In(NMe₂)₃ + 3 GaF(NMe₂)₂.", "r²SCAN+rVV10": 6.25, "HSE06-D3(BJ)": 5.73, "rev-vdW-DF2": 5.08, "RPBE": 3.27, "ωB97M-V": 6.32}, {"member": "fluorinated bixbyite Y₂O₃(111), with 3.1 F per nm²", "note": "[surface] + 3 Ga(NMe₂)₃ → [vacancy] + Y(NMe₂)₃ + 3 GaF(NMe₂)₂.", "r²SCAN+rVV10": 10.72, "HSE06-D3(BJ)": 10.45, "rev-vdW-DF2": 9.83, "RPBE": 7.69, "ωB97M-V": 11.17}, {"member": "fluorinated monoclinic HfO₂(-111), with 18.3 F per nm²", "note": "[surface] + 3 Ga(NMe₂)₃ → [vacancy] + HfF(NMe₂)₃ + 3 GaF(NMe₂)₂. It starts from a rebuilt surface, 1.19 eV below the prepared one in r²SCAN+rVV10, in which the Hf atom has already come out onto the surface, 6.3 Å from its site, and has 6 F as neighbours. An O and an F have also traded sites 8 Å from that atom, which gives 0.2 eV of that gain. The whole face can rebuild to a lower form. Its own record lists a doubt.", "r²SCAN+rVV10": 4.02, "HSE06-D3(BJ)": 3.81, "rev-vdW-DF2": 3.42, "RPBE": 2.05, "ωB97M-V": 4.2}, {"member": "fluorinated monoclinic ZrO₂(-111), with 18.0 F per nm²", "note": "[surface] + 3 Ga(NMe₂)₃ → [vacancy] + ZrF(NMe₂)₃ + 3 GaF(NMe₂)₂. It starts from a rebuilt surface, 0.85 eV below the prepared one in r²SCAN+rVV10, in which the Zr atom has already come out onto the surface, 6.4 Å from its site, and has 6 F as neighbours. An O and an F have also traded sites 8 Å from that atom, which gives 0.2 eV of that gain. The whole face can rebuild to a lower form. Its own record lists a doubt.", "r²SCAN+rVV10": 4.0, "HSE06-D3(BJ)": 3.77, "rev-vdW-DF2": 3.42, "RPBE": 2.0, "ωB97M-V": 4.19}, {"member": "fluorinated rutile SnO₂(110), with 9.3 F per nm²", "note": "[surface] + 3 Ga(NMe₂)₃ → [vacancy] + SnF(NMe₂)₃ + 3 GaF(NMe₂)₂. Its own record lists a doubt.", "r²SCAN+rVV10": 5.32, "HSE06-D3(BJ)": 5.0, "rev-vdW-DF2": 3.99, "RPBE": 1.85, "ωB97M-V": 5.28}, {"member": "fluorinated α-Al₂O₃(0001), with 10.2 F per nm²", "note": "[surface] + 3 Ga(NMe₂)₃ → [vacancy] + Al(NMe₂)₃ + 3 GaF(NMe₂)₂. It starts from a rebuilt surface, 0.97 eV below the prepared one in r²SCAN+rVV10, in which the Al atom has moved 5.5 Å and has 3 F and 3 O as neighbours. Its own record lists a doubt.", "r²SCAN+rVV10": 5.43, "HSE06-D3(BJ)": 5.22, "rev-vdW-DF2": 4.83, "RPBE": 3.52, "ωB97M-V": 5.29}, {"member": "fluorinated α-Al₂O₃(0001), with 15.3 F per nm²", "note": "[surface] + 3 Ga(NMe₂)₃ → [vacancy] + Al(NMe₂)₃ + 3 GaF(NMe₂)₂. Its own record lists a doubt.", "r²SCAN+rVV10": 5.83, "HSE06-D3(BJ)": 5.53, "rev-vdW-DF2": 4.95, "RPBE": 3.1, "ωB97M-V": 5.66}, {"member": "fluorinated β-Ga₂O₃(010), with 11.6 F per nm²", "note": "[surface] + 2 Ga(NMe₂)₃ → [vacancy] + 3 GaF(NMe₂)₂. In r²SCAN+rVV10 the vacancy can heal by 1.2 eV. The whole face can rebuild to a lower form.", "r²SCAN+rVV10": 4.27, "HSE06-D3(BJ)": 3.66, "rev-vdW-DF2": 3.28, "RPBE": 1.37, "ωB97M-V": 4.23}, {"member": "α-AlF₃(01-12) at its fivefold site", "note": "[surface] + 3 Ga(NMe₂)₃ → [vacancy] + Al(NMe₂)₃ + 3 GaF(NMe₂)₂. In r²SCAN+rVV10 the vacancy can heal by 0.7 eV.", "r²SCAN+rVV10": 6.67, "HSE06-D3(BJ)": 6.16, "rev-vdW-DF2": 5.7, "RPBE": 3.89, "ωB97M-V": 6.45}, {"member": "α-AlF₃(01-12) at its sixfold site", "note": "[surface] + 3 Ga(NMe₂)₃ → [vacancy] + Al(NMe₂)₃ + 3 GaF(NMe₂)₂. In r²SCAN+rVV10 the vacancy can heal by 0.8 eV.", "r²SCAN+rVV10": 6.73, "HSE06-D3(BJ)": 6.23, "rev-vdW-DF2": 5.76, "ωB97M-V": 6.51}, {"member": "α-AlF₃(01-12) with one added AlF₃ unit", "note": "[surface] + 3 Ga(NMe₂)₃ → [vacancy] + Al(NMe₂)₃ + 3 GaF(NMe₂)₂.", "r²SCAN+rVV10": 4.48, "HSE06-D3(BJ)": 4.12, "rev-vdW-DF2": 3.8, "RPBE": 2.47, "ωB97M-V": 4.3}, {"member": "α-AlF₃(11-20)", "note": "[surface] + 3 Ga(NMe₂)₃ → [vacancy] + Al(NMe₂)₃ + 3 GaF(NMe₂)₂. In r²SCAN+rVV10 the vacancy can heal by 0.9 eV.", "r²SCAN+rVV10": 5.25, "HSE06-D3(BJ)": 4.84, "rev-vdW-DF2": 4.47, "RPBE": 2.89, "ωB97M-V": 5.04}, {"member": "β-ZrF₄(-111)", "note": "[surface] + 3 Ga(NMe₂)₃ → [vacancy] + ZrF(NMe₂)₃ + 3 GaF(NMe₂)₂.", "r²SCAN+rVV10": 4.09, "HSE06-D3(BJ)": 3.72, "rev-vdW-DF2": 3.35, "RPBE": 1.63, "ωB97M-V": 4.23}, {"member": "β-ZrF₄(100)", "note": "[surface] + 3 Ga(NMe₂)₃ → [vacancy] + ZrF(NMe₂)₃ + 3 GaF(NMe₂)₂.", "r²SCAN+rVV10": 4.79, "HSE06-D3(BJ)": 4.4, "rev-vdW-DF2": 3.89, "RPBE": 1.76, "ωB97M-V": 4.97}, {"member": "β-ZrF₄(100) with one added ZrF₄ unit", "note": "[surface] + 3 Ga(NMe₂)₃ → [vacancy] + ZrF(NMe₂)₃ + 3 GaF(NMe₂)₂. It starts from a rebuilt surface, 0.06 eV below the prepared one in r²SCAN+rVV10, in which the Zr atom has 6 F as neighbours. HSE06-D3(BJ), rev-vdW-DF2 and above all RPBE put the prepared surface below the rebuilt one, which shifts their values wherever only one side is rebuilt.", "r²SCAN+rVV10": 3.44, "HSE06-D3(BJ)": 2.84, "rev-vdW-DF2": 2.54, "ωB97M-V": 3.6}]}]}